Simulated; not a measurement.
{"material": "Pd in Al at 650 K", "family": "solutes at the grain boundaries of a chip's metals", "design": {"metal": "Al", "solute": "Pd", "kelvin": 650}, "subject": "A solute's segregation to high-angle grain boundaries of a metal", "method": "The DFT code: r²SCAN with PAW at 420 eV and Gaussian smearing of 0.2 eV, extrapolated to none, with spin where the host is Ni, and a starting spin on solutes that may keep one. One solute lies in a cube of 108 atoms, or at one of three high-angle boundaries in a periodic bicrystal of 88 to 100. The learned potential PET-OMat (or PET-MAD, for O and F in Ni) picks up to four sites at each, and DFT relaxes them. The boundaries' widths, the harmonic vibrations and the thermal expansion come from such a potential. White and Coghlan's isotherm combines the sites. Each energy is corrected, from DFT's stress, for the strain that the cell would release if the grain could swell or the boundary widen. The boundary's stiffness is the potential's.", "check_against_measurements": {"summary": "Fourteen pairs, eleven in Cu or Ni and one each in Al, Pt and Nb, were compared with tracer diffusion, Auger spectra, microanalysis and boundary energies (among them Divinski and co-workers' on Ag, Bi, Ge and Ni in Cu), whose methods can differ by 0.3 eV, and by 0.9 for Fe in Cu. The change between two solutes, which was tested only in Cu and Ni, was 0.28 eV off, against 0.46 for predicting no change (in Cu alone, 0.27 against 0.34), with 17 of 18 large changes in the right direction, and our values were on average 0.2 eV too strong, and up to 0.5, or 0.7 for Co in Nb, a metal that isn't offered because one of our boundaries in it is unsound. The measured values were about 0.6 of ours, so the error grows with the strength, and none stronger than −1.1 eV was checked outside Fe. In Fe, which isn't offered, ten pairs did worse than predicting no change (0.55 against 0.35). Six more pairs, whose measurements are probably only bounds, came out 0.2 to 0.7 eV stronger than those, and nothing checks a solute in Ag, the deepest site or the added volume. The clean boundaries' energies, which the reports print, failed a check against hot metals (0.92 J/m² in Cu, against 0.63).", "properties": {"free energy of segregation to the boundaries": {"bar": "missed, with an error in a change of 0.28 eV on the fourteen pairs that we picked after seeing the measurements and before calculating, which is just at the bar and beats the 0.46 of predicting no change, and of 0.47 eV, with 12 of 18 large changes in the right direction, under the rules as first written, where predicting no change gives 0.39", "least_change_taken_as_resolved": "0.55 eV"}}, "failed": {"a clean boundary's energy": "an error in a change of 0.60 in the logarithm, against a bar of 0.30 and 0.50 for predicting no change"}}, "limits": "Three ordered boundaries stand for a polycrystal's. The sites fill independently, so solutes neither attract nor repel one another, beyond their own images 7 to 10 Å away. Whether the solute would dissolve or precipitate isn't tested. A site is set aside if the boundary rebuilds around it and stays so without the solute. In the small cell one grain can slide about 1 Å towards a solute. Such sites are kept, and their number is rough. A solute with no preference comes out near −0.05 eV, since the sites that are counted can make several monolayers. A solute with spin starts from one state in each cell, and no lower one is sought. In test cells of non-magnetic metals, of which only Cu's had a grain boundary, other starts lowered none by more than 0.13 eV, except Co in Au (0.7 eV).", "values": [{"property": "volume that one dissolved atom adds", "value": -3.659, "unit": "Å³"}, {"property": "free energy of segregation to the boundaries", "value": -0.352, "unit": "eV"}, {"property": "segregation energy at the deepest site that was calculated", "value": -0.528, "unit": "eV"}], "free_energy_of_segregation_eV_by_kelvin": {"400": -0.348, "500": -0.351, "600": -0.352, "700": -0.352, "800": -0.353, "900": -0.354}, "report": "Al is fcc here, with a = 3.993 Å and a bulk modulus of 92 GPa.\nIn the grain, Pd (in place of one Al, 12 neighbours at 2.80 Å and the next at 4.00) changes the volume by -3.66 Å³, or -23% of one Al atom's. The learned potential PET-OMat relaxed that cell, and r²SCAN's forces on it were too small to ask for a further step.\nThe energy to move one Pd from the grain to each site, without vibrations, so that a negative one attracts it. The learned potential PET-OMat picked and first relaxed these sites, and r²SCAN in the DFT code relaxed them further wherever its forces asked for that. A site's number names a place in that clean boundary, and is the same for every solute in this metal. Its count can take in other sites that are nearly alike.\n  Σ5(210) tilt, clean 0.66 J/m² at 0 K:\n    -0.53 eV, counted as 5.6 sites/nm² (interstitial, 11 neighbours at 2.48–3.35 Å and the next at 3.99)\n    -0.37 eV, counted as 5.6 sites/nm² (in place of one Al, 0.3 Å from site 1, with like sites only 2.54 Å apart, 9 neighbours at 2.50–2.79 Å and the next at 3.44)\n    -0.35 eV, counted as 5.6 sites/nm² (in place of one Al, 0.3 Å from site 1, with like sites only 2.54 Å apart, 9 neighbours at 2.50–2.76 Å and the next at 3.51)\n  Σ9(221) tilt, clean 0.61 J/m² at 0 K:\n    -0.32 eV, counted as 8.4 sites/nm² (in place of one Al, with the grains slid, 10 neighbours at 2.55–2.79 Å and the next at 3.93)\n    -0.17 eV, counted as 4.2 sites/nm² (in place of one Al, 0.3 Å from site 2, with like sites only 2.82 Å apart, 10 neighbours at 2.58–2.86 Å and the next at 3.86)\n    -0.03 eV, counted as 4.2 sites/nm² (interstitial, with like sites only 2.15 Å apart, 9 neighbours at 2.39–2.91 Å and the next at 3.48)\n  Σ5(100) twist, clean 0.49 J/m² at 0 K:\n    -0.32 eV, counted as 20.1 sites/nm² (in place of one Al, 0.4 Å from site 1, with like sites only 2.62 Å apart, 9 neighbours at 2.57–2.71 Å and the next at 3.43)\n    -0.03 eV, counted as 20.1 sites/nm² (in place of one Al, 0.1 Å from site 3, with like sites only 2.79 Å apart, 12 neighbours at 2.66–2.90 Å and the next at 4.00)\n    +0.14 eV, counted as 2.5 sites/nm² (in place of one Al, 0.0 Å from site 5, 12 neighbours at 2.80 Å and the next at 4.00)\n    +0.37 eV, counted as 10.0 sites/nm² (interstitial, with like sites only 2.76 Å apart, 9 neighbours at 2.41–2.76 Å and the next at 3.46)\nTo the three boundaries together, at 650 K and a quarter of a monolayer, the free energy of segregation is -0.35 eV. It would be -0.37 without the vibrations and thermal expansion, which are the learned potential's, on the structures that it relaxed.", "cells": [{"cell": "clean grain", "dft_version": "0.2.0", "k_mesh": [8, 8, 8], "energy_eV": -58364.29508489518, "stress_GPa": [[-0.036, 0.0, -0.0], [0.0, -0.036, 0.0], [-0.0, 0.0, -0.036]], "total_site_moment_bohr_magnetons": 0.0, "start_made_by": "the ideal lattice", "start_angstrom": {"symbols": ["Al", "Al", "Al", "Al", "Al", "Al", "Al", "Al", "Al", "Al", "Al", "Al", "Al", "Al", "Al", "Al", "Al", "Al", "Al", "Al", "Al", "Al", "Al", "Al", "Al", "Al", "Al", "Al", "Al", "Al", "Al", "Al", "Al", "Al", "Al", "Al", "Al", "Al", "Al", "Al", "Al", "Al", "Al", "Al", "Al", "Al", "Al", "Al", "Al", "Al", "Al", "Al", "Al", "Al", "Al", "Al", "Al", "Al", "Al", "Al", "Al", "Al", "Al", "Al", "Al", "Al", "Al", "Al", "Al", "Al", "Al", "Al", "Al", "Al", "Al", "Al", "Al", "Al", "Al", "Al", "Al", "Al", "Al", "Al", "Al", "Al", "Al", "Al", "Al", "Al", "Al", "Al", "Al", "Al", "Al", "Al", "Al", "Al", "Al", "Al", "Al", "Al", "Al", "Al", "Al", "Al", "Al", "Al"], "cell": [[11.9796, 0.0, 0.0], [0.0, 11.9796, 0.0], [0.0, 0.0, 11.9796]], "positions": [[0.0, 0.0, 0.0], [0.0, 1.9966, 1.9966], [1.9966, 0.0, 1.9966], [1.9966, 1.9966, 0.0], [0.0, 0.0, 3.9932], [0.0, 1.9966, 5.9898], [1.9966, 0.0, 5.9898], [1.9966, 1.9966, 3.9932], [0.0, 0.0, 7.9864], [0.0, 1.9966, 9.983], [1.9966, 0.0, 9.983], [1.9966, 1.9966, 7.9864], [0.0, 3.9932, 0.0], [0.0, 5.9898, 1.9966], [1.9966, 3.9932, 1.9966], [1.9966, 5.9898, 0.0], [0.0, 3.9932, 3.9932], [0.0, 5.9898, 5.9898], [1.9966, 3.9932, 5.9898], [1.9966, 5.9898, 3.9932], [0.0, 3.9932, 7.9864], [0.0, 5.9898, 9.983], [1.9966, 3.9932, 9.983], [1.9966, 5.9898, 7.9864], [0.0, 7.9864, 0.0], [0.0, 9.983, 1.9966], [1.9966, 7.9864, 1.9966], [1.9966, 9.983, 0.0], [0.0, 7.9864, 3.9932], [0.0, 9.983, 5.9898], [1.9966, 7.9864, 5.9898], [1.9966, 9.983, 3.9932], [0.0, 7.9864, 7.9864], [0.0, 9.983, 9.983], [1.9966, 7.9864, 9.983], [1.9966, 9.983, 7.9864], [3.9932, 0.0, 0.0], [3.9932, 1.9966, 1.9966], [5.9898, 0.0, 1.9966], [5.9898, 1.9966, 0.0], [3.9932, 0.0, 3.9932], [3.9932, 1.9966, 5.9898], [5.9898, 0.0, 5.9898], [5.9898, 1.9966, 3.9932], [3.9932, 0.0, 7.9864], [3.9932, 1.9966, 9.983], [5.9898, 0.0, 9.983], [5.9898, 1.9966, 7.9864], [3.9932, 3.9932, 0.0], [3.9932, 5.9898, 1.9966], [5.9898, 3.9932, 1.9966], [5.9898, 5.9898, 0.0], [3.9932, 3.9932, 3.9932], [3.9932, 5.9898, 5.9898], [5.9898, 3.9932, 5.9898], [5.9898, 5.9898, 3.9932], [3.9932, 3.9932, 7.9864], [3.9932, 5.9898, 9.983], [5.9898, 3.9932, 9.983], [5.9898, 5.9898, 7.9864], [3.9932, 7.9864, 0.0], [3.9932, 9.983, 1.9966], [5.9898, 7.9864, 1.9966], [5.9898, 9.983, 0.0], [3.9932, 7.9864, 3.9932], [3.9932, 9.983, 5.9898], [5.9898, 7.9864, 5.9898], [5.9898, 9.983, 3.9932], [3.9932, 7.9864, 7.9864], [3.9932, 9.983, 9.983], [5.9898, 7.9864, 9.983], [5.9898, 9.983, 7.9864], [7.9864, 0.0, 0.0], [7.9864, 1.9966, 1.9966], [9.983, 0.0, 1.9966], [9.983, 1.9966, 0.0], [7.9864, 0.0, 3.9932], [7.9864, 1.9966, 5.9898], [9.983, 0.0, 5.9898], [9.983, 1.9966, 3.9932], [7.9864, 0.0, 7.9864], [7.9864, 1.9966, 9.983], [9.983, 0.0, 9.983], [9.983, 1.9966, 7.9864], [7.9864, 3.9932, 0.0], [7.9864, 5.9898, 1.9966], [9.983, 3.9932, 1.9966], [9.983, 5.9898, 0.0], [7.9864, 3.9932, 3.9932], [7.9864, 5.9898, 5.9898], [9.983, 3.9932, 5.9898], [9.983, 5.9898, 3.9932], [7.9864, 3.9932, 7.9864], [7.9864, 5.9898, 9.983], [9.983, 3.9932, 9.983], [9.983, 5.9898, 7.9864], [7.9864, 7.9864, 0.0], [7.9864, 9.983, 1.9966], [9.983, 7.9864, 1.9966], [9.983, 9.983, 0.0], [7.9864, 7.9864, 3.9932], [7.9864, 9.983, 5.9898], [9.983, 7.9864, 5.9898], [9.983, 9.983, 3.9932], [7.9864, 7.9864, 7.9864], [7.9864, 9.983, 9.983], [9.983, 7.9864, 9.983], [9.983, 9.983, 7.9864]]}, "relaxed_by_dft_angstrom": {"symbols": ["Al", "Al", "Al", "Al", "Al", "Al", "Al", "Al", "Al", "Al", "Al", "Al", "Al", "Al", "Al", "Al", "Al", "Al", "Al", "Al", "Al", "Al", "Al", "Al", "Al", "Al", "Al", "Al", "Al", "Al", "Al", "Al", "Al", "Al", "Al", "Al", "Al", "Al", "Al", "Al", "Al", "Al", "Al", "Al", "Al", "Al", "Al", "Al", "Al", "Al", "Al", "Al", "Al", "Al", "Al", "Al", "Al", "Al", "Al", "Al", "Al", "Al", "Al", "Al", "Al", "Al", "Al", "Al", "Al", "Al", "Al", "Al", "Al", "Al", "Al", "Al", "Al", "Al", "Al", "Al", "Al", "Al", "Al", "Al", "Al", "Al", "Al", "Al", "Al", "Al", "Al", "Al", "Al", "Al", "Al", "Al", "Al", "Al", "Al", "Al", "Al", "Al", "Al", "Al", "Al", "Al", "Al", "Al"], "cell": [[11.9796, 0.0, 0.0], [0.0, 11.9796, 0.0], [0.0, 0.0, 11.9796]], "positions": [[0.0, 0.0, -0.0], [0.0, 1.9966, 1.9966], [1.9966, 0.0, 1.9966], [1.9966, 1.9966, -0.0], [0.0, 0.0, 3.9932], [0.0, 1.9966, 5.9898], [1.9966, 0.0, 5.9898], [1.9966, 1.9966, 3.9932], [0.0, 0.0, 7.9864], [0.0, 1.9966, 9.983], [1.9966, 0.0, 9.983], [1.9966, 1.9966, 7.9864], [0.0, 3.9932, -0.0], [0.0, 5.9898, 1.9966], [1.9966, 3.9932, 1.9966], [1.9966, 5.9898, -0.0], [0.0, 3.9932, 3.9932], [0.0, 5.9898, 5.9898], [1.9966, 3.9932, 5.9898], [1.9966, 5.9898, 3.9932], [0.0, 3.9932, 7.9864], [0.0, 5.9898, 9.983], [1.9966, 3.9932, 9.983], [1.9966, 5.9898, 7.9864], [0.0, 7.9864, -0.0], [0.0, 9.983, 1.9966], [1.9966, 7.9864, 1.9966], [1.9966, 9.983, -0.0], [0.0, 7.9864, 3.9932], [0.0, 9.983, 5.9898], [1.9966, 7.9864, 5.9898], [1.9966, 9.983, 3.9932], [0.0, 7.9864, 7.9864], [0.0, 9.983, 9.983], [1.9966, 7.9864, 9.983], [1.9966, 9.983, 7.9864], [3.9932, 0.0, -0.0], [3.9932, 1.9966, 1.9966], [5.9898, 0.0, 1.9966], [5.9898, 1.9966, -0.0], [3.9932, 0.0, 3.9932], [3.9932, 1.9966, 5.9898], [5.9898, 0.0, 5.9898], [5.9898, 1.9966, 3.9932], [3.9932, 0.0, 7.9864], [3.9932, 1.9966, 9.983], [5.9898, 0.0, 9.983], [5.9898, 1.9966, 7.9864], [3.9932, 3.9932, -0.0], [3.9932, 5.9898, 1.9966], [5.9898, 3.9932, 1.9966], [5.9898, 5.9898, -0.0], [3.9932, 3.9932, 3.9932], [3.9932, 5.9898, 5.9898], [5.9898, 3.9932, 5.9898], [5.9898, 5.9898, 3.9932], [3.9932, 3.9932, 7.9864], [3.9932, 5.9898, 9.983], [5.9898, 3.9932, 9.983], [5.9898, 5.9898, 7.9864], [3.9932, 7.9864, -0.0], [3.9932, 9.983, 1.9966], [5.9898, 7.9864, 1.9966], [5.9898, 9.983, -0.0], [3.9932, 7.9864, 3.9932], [3.9932, 9.983, 5.9898], [5.9898, 7.9864, 5.9898], [5.9898, 9.983, 3.9932], [3.9932, 7.9864, 7.9864], [3.9932, 9.983, 9.983], [5.9898, 7.9864, 9.983], [5.9898, 9.983, 7.9864], [7.9864, 0.0, -0.0], [7.9864, 1.9966, 1.9966], [9.983, 0.0, 1.9966], [9.983, 1.9966, -0.0], [7.9864, 0.0, 3.9932], [7.9864, 1.9966, 5.9898], [9.983, 0.0, 5.9898], [9.983, 1.9966, 3.9932], [7.9864, 0.0, 7.9864], [7.9864, 1.9966, 9.983], [9.983, 0.0, 9.983], [9.983, 1.9966, 7.9864], [7.9864, 3.9932, -0.0], [7.9864, 5.9898, 1.9966], [9.983, 3.9932, 1.9966], [9.983, 5.9898, -0.0], [7.9864, 3.9932, 3.9932], [7.9864, 5.9898, 5.9898], [9.983, 3.9932, 5.9898], [9.983, 5.9898, 3.9932], [7.9864, 3.9932, 7.9864], [7.9864, 5.9898, 9.983], [9.983, 3.9932, 9.983], [9.983, 5.9898, 7.9864], [7.9864, 7.9864, -0.0], [7.9864, 9.983, 1.9966], [9.983, 7.9864, 1.9966], [9.983, 9.983, -0.0], [7.9864, 7.9864, 3.9932], [7.9864, 9.983, 5.9898], [9.983, 7.9864, 5.9898], [9.983, 9.983, 3.9932], [7.9864, 7.9864, 7.9864], [7.9864, 9.983, 9.983], [9.983, 7.9864, 9.983], [9.983, 9.983, 7.9864]]}}, {"cell": "grain with one Pd", "site": "in place of one Al, 12 neighbours at 2.80 Å and the next at 4.00", "energy_from_the_grain_eV": 0.0, "k_mesh": [8, 8, 8], "energy_eV": -64811.20277760851, "stress_GPa": [[0.1594, 0.0, -0.0], [0.0, 0.1594, -0.0], [-0.0, -0.0, 0.1594]], "total_site_moment_bohr_magnetons": 0.0, "start_made_by": "relaxation in the learned potential PET-OMat", "start_angstrom": {"symbols": ["Pd", "Al", "Al", "Al", "Al", "Al", "Al", "Al", "Al", "Al", "Al", "Al", "Al", "Al", "Al", "Al", "Al", "Al", "Al", "Al", "Al", "Al", "Al", "Al", "Al", "Al", "Al", "Al", "Al", "Al", "Al", "Al", "Al", "Al", "Al", "Al", "Al", "Al", "Al", "Al", "Al", "Al", "Al", "Al", "Al", "Al", "Al", "Al", "Al", "Al", "Al", "Al", "Al", "Al", "Al", "Al", "Al", "Al", "Al", "Al", "Al", "Al", "Al", "Al", "Al", "Al", "Al", "Al", "Al", "Al", "Al", "Al", "Al", "Al", "Al", "Al", "Al", "Al", "Al", "Al", "Al", "Al", "Al", "Al", "Al", "Al", "Al", "Al", "Al", "Al", "Al", "Al", "Al", "Al", "Al", "Al", "Al", "Al", "Al", "Al", "Al", "Al", "Al", "Al", "Al", "Al", "Al", "Al"], "cell": [[11.9796, 0.0, 0.0], [0.0, 11.9796, 0.0], [0.0, 0.0, 11.9796]], "positions": [[0.001141, 0.002503, 0.005775], [0.001141, 1.980053, 1.983325], [1.978691, 0.002503, 1.983325], [1.978691, 1.980053, 0.005775], [0.001141, 0.002503, 4.009502], [0.001141, 2.003615, 5.995575], [2.002253, 0.002503, 5.995575], [1.989199, 1.990561, 3.985844], [0.001141, 0.002503, 7.981648], [0.001141, 1.980053, 10.007825], [1.978691, 0.002503, 10.007825], [1.989199, 1.990561, 8.005306], [0.001141, 4.00623, 0.005775], [0.001141, 5.992303, 2.006887], [1.989199, 3.982572, 1.993833], [2.002253, 5.992303, 0.005775], [0.001141, 3.996752, 4.000024], [0.001141, 5.992303, 5.995575], [2.000932, 3.994471, 5.995575], [2.000932, 5.992303, 3.997743], [0.001141, 3.996752, 7.991126], [0.001141, 5.992303, 9.984263], [1.989199, 3.982572, 9.997317], [2.000932, 5.992303, 7.993408], [0.001141, 7.978376, 0.005775], [0.001141, 10.004553, 1.983325], [1.989199, 8.002034, 1.993833], [1.978691, 10.004553, 0.005775], [0.001141, 7.987854, 4.000024], [0.001141, 9.980991, 5.995575], [2.000932, 7.990136, 5.995575], [1.989199, 9.994045, 3.985844], [0.001141, 7.987854, 7.991126], [0.001141, 10.004553, 10.007825], [1.989199, 8.002034, 9.997317], [1.989199, 9.994045, 8.005306], [4.004868, 0.002503, 0.005775], [3.98121, 1.990561, 1.993833], [5.990941, 0.002503, 2.006887], [5.990941, 2.003615, 0.005775], [3.99539, 0.002503, 4.000024], [3.993109, 2.002294, 5.995575], [5.990941, 0.002503, 5.995575], [5.990941, 2.002294, 3.997743], [3.99539, 0.002503, 7.991126], [3.98121, 1.990561, 9.997317], [5.990941, 0.002503, 9.984263], [5.990941, 2.002294, 7.993408], [3.99539, 3.996752, 0.005775], [3.993109, 5.992303, 2.005566], [5.990941, 3.994471, 2.005566], [5.990941, 5.992303, 0.005775], [3.990064, 3.991425, 3.994697], [3.99717, 5.992303, 5.995575], [5.990941, 3.998532, 5.995575], [5.990941, 5.992303, 4.001804], [3.990064, 3.991425, 7.996453], [3.993109, 5.992303, 9.985584], [5.990941, 3.994471, 9.985584], [5.990941, 5.992303, 7.989346], [3.99539, 7.987854, 0.005775], [3.98121, 9.994045, 1.993833], [5.990941, 7.990136, 2.005566], [5.990941, 9.980991, 0.005775], [3.990064, 7.993181, 3.994697], [3.993109, 9.982312, 5.995575], [5.990941, 7.986075, 5.995575], [5.990941, 9.982312, 3.997743], [3.990064, 7.993181, 7.996453], [3.98121, 9.994045, 9.997317], [5.990941, 7.990136, 9.985584], [5.990941, 9.982312, 7.993408], [7.977015, 0.002503, 0.005775], [8.000673, 1.990561, 1.993833], [10.003191, 0.002503, 1.983325], [10.003191, 1.980053, 0.005775], [7.986493, 0.002503, 4.000024], [7.988774, 2.002294, 5.995575], [9.97963, 0.002503, 5.995575], [9.992684, 1.990561, 3.985844], [7.986493, 0.002503, 7.991126], [8.000673, 1.990561, 9.997317], [10.003191, 0.002503, 10.007825], [9.992684, 1.990561, 8.005306], [7.986493, 3.996752, 0.005775], [7.988774, 5.992303, 2.005566], [9.992684, 3.982572, 1.993833], [9.97963, 5.992303, 0.005775], [7.991819, 3.991425, 3.994697], [7.984713, 5.992303, 5.995575], [9.98095, 3.994471, 5.995575], [9.98095, 5.992303, 3.997743], [7.991819, 3.991425, 7.996453], [7.988774, 5.992303, 9.985584], [9.992684, 3.982572, 9.997317], [9.98095, 5.992303, 7.993408], [7.986493, 7.987854, 0.005775], [8.000673, 9.994045, 1.993833], [9.992684, 8.002034, 1.993833], [10.003191, 10.004553, 0.005775], [7.991819, 7.993181, 3.994697], [7.988774, 9.982312, 5.995575], [9.98095, 7.990136, 5.995575], [9.992684, 9.994045, 3.985844], [7.991819, 7.993181, 7.996453], [8.000673, 9.994045, 9.997317], [9.992684, 8.002034, 9.997317], [9.992684, 9.994045, 8.005306]]}, "relaxed_by_dft_angstrom": {"symbols": ["Pd", "Al", "Al", "Al", "Al", "Al", "Al", "Al", "Al", "Al", "Al", "Al", "Al", "Al", "Al", "Al", "Al", "Al", "Al", "Al", "Al", "Al", "Al", "Al", "Al", "Al", "Al", "Al", "Al", "Al", "Al", "Al", "Al", "Al", "Al", "Al", "Al", "Al", "Al", "Al", "Al", "Al", "Al", "Al", "Al", "Al", "Al", "Al", "Al", "Al", "Al", "Al", "Al", "Al", "Al", "Al", "Al", "Al", "Al", "Al", "Al", "Al", "Al", "Al", "Al", "Al", "Al", "Al", "Al", "Al", "Al", "Al", "Al", "Al", "Al", "Al", "Al", "Al", "Al", "Al", "Al", "Al", "Al", "Al", "Al", "Al", "Al", "Al", "Al", "Al", "Al", "Al", "Al", "Al", "Al", "Al", "Al", "Al", "Al", "Al", "Al", "Al", "Al", "Al", "Al", "Al", "Al", "Al"], "cell": [[11.9796, 0.0, 0.0], [0.0, 11.9796, 0.0], [0.0, 0.0, 11.9796]], "positions": [[0.001141, 0.002503, 0.005775], [0.001141, 1.980053, 1.983325], [1.978691, 0.002503, 1.983325], [1.978691, 1.980053, 0.005775], [0.001141, 0.002503, 4.009502], [0.001141, 2.003615, 5.995575], [2.002253, 0.002503, 5.995575], [1.989199, 1.990561, 3.985844], [0.001141, 0.002503, 7.981648], [0.001141, 1.980053, 10.007825], [1.978691, 0.002503, 10.007825], [1.989199, 1.990561, 8.005306], [0.001141, 4.00623, 0.005775], [0.001141, 5.992303, 2.006887], [1.989199, 3.982572, 1.993833], [2.002253, 5.992303, 0.005775], [0.001141, 3.996752, 4.000024], [0.001141, 5.992303, 5.995575], [2.000932, 3.994471, 5.995575], [2.000932, 5.992303, 3.997743], [0.001141, 3.996752, 7.991126], [0.001141, 5.992303, 9.984263], [1.989199, 3.982572, 9.997317], [2.000932, 5.992303, 7.993408], [0.001141, 7.978376, 0.005775], [0.001141, 10.004553, 1.983325], [1.989199, 8.002034, 1.993833], [1.978691, 10.004553, 0.005775], [0.001141, 7.987854, 4.000024], [0.001141, 9.980991, 5.995575], [2.000932, 7.990136, 5.995575], [1.989199, 9.994045, 3.985844], [0.001141, 7.987854, 7.991126], [0.001141, 10.004553, 10.007825], [1.989199, 8.002034, 9.997317], [1.989199, 9.994045, 8.005306], [4.004868, 0.002503, 0.005775], [3.98121, 1.990561, 1.993833], [5.990941, 0.002503, 2.006887], [5.990941, 2.003615, 0.005775], [3.99539, 0.002503, 4.000024], [3.993109, 2.002294, 5.995575], [5.990941, 0.002503, 5.995575], [5.990941, 2.002294, 3.997743], [3.99539, 0.002503, 7.991126], [3.98121, 1.990561, 9.997317], [5.990941, 0.002503, 9.984263], [5.990941, 2.002294, 7.993408], [3.99539, 3.996752, 0.005775], [3.993109, 5.992303, 2.005566], [5.990941, 3.994471, 2.005566], [5.990941, 5.992303, 0.005775], [3.990063, 3.991425, 3.994697], [3.99717, 5.992303, 5.995575], [5.990941, 3.998532, 5.995575], [5.990941, 5.992303, 4.001804], [3.990063, 3.991425, 7.996453], [3.993109, 5.992303, 9.985584], [5.990941, 3.994471, 9.985584], [5.990941, 5.992303, 7.989346], [3.99539, 7.987854, 0.005775], [3.98121, 9.994045, 1.993833], [5.990941, 7.990136, 2.005566], [5.990941, 9.980991, 0.005775], [3.990063, 7.993181, 3.994697], [3.993109, 9.982312, 5.995575], [5.990941, 7.986074, 5.995575], [5.990941, 9.982312, 3.997743], [3.990063, 7.993181, 7.996453], [3.98121, 9.994045, 9.997317], [5.990941, 7.990136, 9.985584], [5.990941, 9.982312, 7.993408], [7.977014, 0.002503, 0.005775], [8.000672, 1.990561, 1.993833], [10.003191, 0.002503, 1.983325], [10.003191, 1.980053, 0.005775], [7.986492, 0.002503, 4.000024], [7.988774, 2.002294, 5.995575], [9.979629, 0.002503, 5.995575], [9.992683, 1.990561, 3.985844], [7.986492, 0.002503, 7.991126], [8.000672, 1.990561, 9.997317], [10.003191, 0.002503, 10.007825], [9.992683, 1.990561, 8.005306], [7.986492, 3.996752, 0.005775], [7.988774, 5.992303, 2.005566], [9.992683, 3.982572, 1.993833], [9.979629, 5.992303, 0.005775], [7.991819, 3.991425, 3.994697], [7.984713, 5.992303, 5.995575], [9.98095, 3.994471, 5.995575], [9.98095, 5.992303, 3.997743], [7.991819, 3.991425, 7.996453], [7.988774, 5.992303, 9.985584], [9.992683, 3.982572, 9.997317], [9.98095, 5.992303, 7.993408], [7.986492, 7.987854, 0.005775], [8.000672, 9.994045, 1.993833], [9.992683, 8.002034, 1.993833], [10.003191, 10.004553, 0.005775], [7.991819, 7.993181, 3.994697], [7.988774, 9.982312, 5.995575], [9.98095, 7.990136, 5.995575], [9.992683, 9.994045, 3.985844], [7.991819, 7.993181, 7.996453], [8.000672, 9.994045, 9.997317], [9.992683, 8.002034, 9.997317], [9.992683, 9.994045, 8.005306]]}}, {"cell": "clean Σ5(210) tilt boundary", "dft_version": "0.2.0", "k_mesh": [6, 6, 3], "energy_eV": -47550.19484533505, "stress_GPa": [[1.1474, -0.0081, -0.0305], [-0.0081, 1.0438, -0.0202], [-0.0305, -0.0202, -0.1638]], "total_site_moment_bohr_magnetons": 0.0, "start_made_by": "relaxation in the learned potential PET-OMat", "start_angstrom": {"symbols": ["Al", "Al", "Al", "Al", "Al", "Al", "Al", "Al", "Al", "Al", "Al", "Al", "Al", "Al", "Al", "Al", "Al", "Al", "Al", "Al", "Al", "Al", "Al", "Al", "Al", "Al", "Al", "Al", "Al", "Al", "Al", "Al", "Al", "Al", "Al", "Al", "Al", "Al", "Al", "Al", "Al", "Al", "Al", "Al", "Al", "Al", "Al", "Al", "Al", "Al", "Al", "Al", "Al", "Al", "Al", "Al", "Al", "Al", "Al", "Al", "Al", "Al", "Al", "Al", "Al", "Al", "Al", "Al", "Al", "Al", "Al", "Al", "Al", "Al", "Al", "Al", "Al", "Al", "Al", "Al", "Al", "Al", "Al", "Al", "Al", "Al", "Al", "Al"], "cell": [[7.9864, 0.0, 0.0], [0.0, 8.929067, 0.0], [1.963323, -0.967316, 20.647925]], "positions": [[3.969121, 7.983656, 16.327994], [3.970422, 5.319845, 17.03033], [1.972177, 7.093885, 17.963649], [1.97211, 4.444408, 18.904418], [3.968736, 6.201106, 19.753597], [9.958331, -0.945847, 20.659217], [2.005004, 1.803582, 0.916911], [4.00163, 3.560279, 1.76609], [4.001562, 0.910802, 2.706859], [2.003317, 2.684842, 3.640178], [2.004619, 0.021032, 4.342514], [1.979569, 6.159783, 15.052795], [3.98274, 8.010216, 13.777139], [1.985715, 0.882248, 13.066823], [1.986866, 7.1207, 12.142896], [3.984285, 0.014464, 11.191094], [7.97837, 6.23461, 10.335254], [1.989455, 7.990224, 9.479414], [3.986874, 0.883988, 8.527612], [3.988024, 7.122439, 7.603685], [1.990999, -0.005528, 6.893369], [3.99417, 1.844905, 5.617713], [5.965721, 3.519122, 16.327994], [5.967022, 0.855312, 17.03033], [3.968777, 2.629352, 17.963649], [3.96871, -0.020125, 18.904418], [5.965336, 1.736572, 19.753597], [3.968531, 3.518686, 20.659217], [4.001604, 6.268115, 0.916911], [5.99823, 8.024813, 1.76609], [5.998162, 5.375336, 2.706859], [3.999917, 7.149376, 3.640178], [4.001219, 4.485565, 4.342514], [3.976169, 1.695249, 15.052795], [5.97934, 3.545683, 13.777139], [3.982315, 5.346782, 13.066823], [3.983466, 2.656167, 12.142896], [5.980885, 4.478997, 11.191094], [1.98857, 1.770077, 10.335254], [3.986055, 3.52569, 9.479414], [5.983474, 5.348521, 8.527612], [5.984624, 2.657906, 7.603685], [3.987599, 4.459005, 6.893369], [5.99077, 6.309438, 5.617713], [7.962321, 7.983656, 16.327994], [7.963622, 5.319845, 17.03033], [5.965377, 7.093885, 17.963649], [5.96531, 4.444408, 18.904418], [7.961936, 6.201106, 19.753597], [5.965131, -0.945847, 20.659217], [5.998204, 1.803582, 0.916911], [7.99483, 3.560279, 1.76609], [7.994762, 0.910802, 2.706859], [5.996517, 2.684842, 3.640178], [5.997819, 0.021032, 4.342514], [5.972769, 6.159783, 15.052795], [7.97594, 8.010216, 13.777139], [5.978915, 0.882248, 13.066823], [5.980066, 7.1207, 12.142896], [7.977485, 0.014464, 11.191094], [3.98517, 6.23461, 10.335254], [5.982655, 7.990224, 9.479414], [7.980074, 0.883988, 8.527612], [7.981224, 7.122439, 7.603685], [5.984199, -0.005528, 6.893369], [7.98737, 1.844905, 5.617713], [1.972521, 3.519122, 16.327994], [1.973822, 0.855312, 17.03033], [7.961977, 2.629352, 17.963649], [7.96191, -0.020125, 18.904418], [1.972136, 1.736572, 19.753597], [7.961731, 3.518686, 20.659217], [7.994804, 6.268115, 0.916911], [2.00503, 8.024813, 1.76609], [2.004962, 5.375336, 2.706859], [7.993117, 7.149376, 3.640178], [7.994419, 4.485565, 4.342514], [7.969369, 1.695249, 15.052795], [1.98614, 3.545683, 13.777139], [7.975515, 5.346782, 13.066823], [7.976666, 2.656167, 12.142896], [1.987685, 4.478997, 11.191094], [5.98177, 1.770077, 10.335254], [7.979255, 3.52569, 9.479414], [1.990274, 5.348521, 8.527612], [1.991424, 2.657906, 7.603685], [7.980799, 4.459005, 6.893369], [1.99757, 6.309438, 5.617713]]}, "relaxed_by_dft_angstrom": {"symbols": ["Al", "Al", "Al", "Al", "Al", "Al", "Al", "Al", "Al", "Al", "Al", "Al", "Al", "Al", "Al", "Al", "Al", "Al", "Al", "Al", "Al", "Al", "Al", "Al", "Al", "Al", "Al", "Al", "Al", "Al", "Al", "Al", "Al", "Al", "Al", "Al", "Al", "Al", "Al", "Al", "Al", "Al", "Al", "Al", "Al", "Al", "Al", "Al", "Al", "Al", "Al", "Al", "Al", "Al", "Al", "Al", "Al", "Al", "Al", "Al", "Al", "Al", "Al", "Al", "Al", "Al", "Al", "Al", "Al", "Al", "Al", "Al", "Al", "Al", "Al", "Al", "Al", "Al", "Al", "Al", "Al", "Al", "Al", "Al", "Al", "Al", "Al", "Al"], "cell": [[7.9864, 0.0, 0.0], [0.0, 8.929067, 0.0], [1.963323, -0.967316, 20.647925]], "positions": [[3.97259, 7.97898, 16.325213], [3.972203, 5.308927, 17.015453], [1.974022, 7.07277, 17.953382], [1.972997, 4.421212, 18.898987], [3.969067, 6.188509, 19.753048], [9.958331, -0.945848, 20.659217], [2.004673, 1.816178, 0.91746], [4.000743, 3.583476, 1.771521], [3.999718, 0.931918, 2.717126], [2.001537, 2.695761, 3.655055], [2.00115, 0.025707, 4.345295], [1.978063, 6.17674, 15.056726], [3.980667, 8.007582, 13.782592], [1.9841, 0.87279, 13.089037], [1.985766, 7.104908, 12.143829], [3.983712, 0.001213, 11.19996], [7.97837, 6.234611, 10.335254], [1.990027, 8.003474, 9.470548], [3.987973, 0.89978, 8.526679], [3.98964, 7.131898, 7.581471], [1.993072, -0.002894, 6.887916], [3.995676, 1.827947, 5.613782], [5.96919, 3.514447, 16.325213], [5.968803, 0.844393, 17.015453], [3.970622, 2.608236, 17.953382], [3.969597, -0.043322, 18.898987], [5.965667, 1.723976, 19.753048], [3.968531, 3.518686, 20.659217], [4.001273, 6.280712, 0.91746], [5.997343, 8.04801, 1.771521], [5.996318, 5.396451, 2.717126], [3.998137, 7.160294, 3.655055], [3.99775, 4.490241, 4.345295], [3.974663, 1.712207, 15.056726], [5.977267, 3.543048, 13.782592], [3.9807, 5.337323, 13.089037], [3.982366, 2.640374, 12.143829], [5.980312, 4.465747, 11.19996], [1.98857, 1.770077, 10.335254], [3.986627, 3.538941, 9.470548], [5.984573, 5.364313, 8.526679], [5.98624, 2.667364, 7.581471], [3.989672, 4.461639, 6.887916], [5.992276, 6.292481, 5.613782], [7.96579, 7.97898, 16.325213], [7.965403, 5.308927, 17.015453], [5.967222, 7.07277, 17.953382], [5.966197, 4.421212, 18.898987], [7.962267, 6.188509, 19.753048], [5.965131, -0.945848, 20.659217], [5.997873, 1.816178, 0.91746], [7.993943, 3.583476, 1.771521], [7.992918, 0.931918, 2.717126], [5.994737, 2.695761, 3.655055], [5.99435, 0.025707, 4.345295], [5.971263, 6.17674, 15.056726], [7.973867, 8.007582, 13.782592], [5.9773, 0.87279, 13.089037], [5.978966, 7.104908, 12.143829], [7.976912, 0.001213, 11.19996], [3.98517, 6.234611, 10.335254], [5.983227, 8.003474, 9.470548], [7.981173, 0.89978, 8.526679], [7.98284, 7.131898, 7.581471], [5.986272, -0.002894, 6.887916], [7.988876, 1.827947, 5.613782], [1.97599, 3.514447, 16.325213], [1.975603, 0.844393, 17.015453], [7.963822, 2.608236, 17.953382], [7.962797, -0.043322, 18.898987], [1.972467, 1.723976, 19.753048], [7.961731, 3.518686, 20.659217], [7.994473, 6.280712, 0.91746], [2.004143, 8.04801, 1.771521], [2.003118, 5.396451, 2.717126], [7.991337, 7.160294, 3.655055], [7.99095, 4.490241, 4.345295], [7.967863, 1.712207, 15.056726], [1.984067, 3.543048, 13.782592], [7.9739, 5.337323, 13.089037], [7.975566, 2.640374, 12.143829], [1.987112, 4.465747, 11.19996], [5.98177, 1.770077, 10.335254], [7.979827, 3.538941, 9.470548], [1.991373, 5.364313, 8.526679], [1.99304, 2.667364, 7.581471], [7.982872, 4.461639, 6.887916], [1.999076, 6.292481, 5.613782]]}}, {"cell": "Σ5(210) tilt boundary with one Pd", "site": "interstitial, 11 neighbours at 2.48–3.35 Å and the next at 3.99", "energy_from_the_grain_eV": -0.528, "k_mesh": [6, 6, 3], "energy_eV": -54538.0072572778, "stress_GPa": [[0.7348, -0.0054, -0.0199], [-0.0054, 0.4133, -0.0433], [-0.0199, -0.0433, -1.0434]], "total_site_moment_bohr_magnetons": 0.0, "start_made_by": "relaxation in the learned potential PET-OMat", "start_angstrom": {"symbols": ["Al", "Al", "Al", "Al", "Al", "Al", "Al", "Al", "Al", "Al", "Al", "Al", "Al", "Al", "Al", "Al", "Al", "Al", "Al", "Al", "Al", "Al", "Al", "Al", "Al", "Al", "Al", "Al", "Al", "Al", "Al", "Al", "Al", "Al", "Al", "Al", "Al", "Al", "Al", "Al", "Al", "Al", "Al", "Al", "Al", "Al", "Al", "Al", "Al", "Al", "Al", "Al", "Al", "Al", "Al", "Al", "Al", "Al", "Al", "Al", "Al", "Al", "Al", "Al", "Al", "Al", "Al", "Al", "Al", "Al", "Al", "Al", "Al", "Al", "Al", "Al", "Al", "Al", "Al", "Al", "Al", "Al", "Al", "Al", "Al", "Al", "Al", "Al", "Pd"], "cell": [[7.9864, 0.0, 0.0], [0.0, 8.929067, 0.0], [1.963323, -0.967316, 20.647925]], "positions": [[3.971958, 7.983171, 16.333324], [3.976137, 5.310105, 17.005333], [1.976012, 7.068148, 17.943945], [1.976863, 4.428734, 18.901597], [3.969432, 6.188812, 19.739364], [9.961124, -0.95107, 20.62346], [2.00861, 1.826466, 0.879268], [4.004364, 3.601198, 1.744606], [4.001735, 0.932586, 2.667659], [2.01467, 2.678189, 3.616132], [1.921441, 0.050434, 4.306259], [1.9781, 6.187564, 15.068428], [3.991272, 8.014156, 13.800934], [1.993119, 0.879971, 13.124362], [1.993029, 7.114236, 12.165463], [3.99387, 0.013377, 11.242096], [7.989036, 6.252885, 10.319771], [1.998459, 8.014778, 9.499753], [3.998396, 0.912497, 8.585002], [3.998415, 7.072663, 7.789229], [1.914593, 0.031403, 6.93683], [4.001025, 1.925622, 5.620226], [5.970477, 3.512788, 16.324194], [5.97126, 0.843945, 17.005792], [3.973071, 2.61025, 17.943831], [3.97129, -0.040256, 18.885078], [5.968343, 1.730747, 19.73061], [3.962358, 3.524091, 20.643472], [4.004583, 6.262552, 0.842454], [6.002179, 8.04741, 1.753164], [6.012511, 5.380433, 2.723183], [4.000094, 7.088177, 3.462773], [3.999097, 4.464612, 4.339401], [3.979067, 1.722764, 15.069566], [5.989415, 3.557883, 13.79431], [3.988373, 5.340169, 13.134878], [3.991565, 2.653348, 12.175696], [6.002908, 4.478961, 11.221952], [2.000485, 1.787028, 10.388616], [3.997054, 3.565944, 9.510646], [6.008342, 5.358271, 8.534736], [5.984195, 2.662836, 7.631514], [3.998454, 4.450152, 6.910768], [5.940501, 6.230467, 5.622869], [7.967462, 7.980701, 16.332252], [7.965903, 5.309314, 17.011436], [5.96863, 7.071094, 17.944723], [5.96876, 4.418844, 18.87124], [7.968096, 6.189106, 19.741458], [5.968236, -0.943127, 20.626392], [5.999933, 1.826538, 0.879446], [7.99711, 3.58291, 1.748063], [7.993669, 0.936188, 2.626916], [5.987827, 2.678182, 3.618827], [6.074314, 0.048089, 4.309099], [5.9803, 6.185529, 15.066966], [7.982851, 8.01179, 13.799563], [5.987109, 0.880819, 13.122403], [5.991951, 7.113888, 12.16552], [7.987187, 0.005277, 11.244494], [3.995259, 6.224925, 10.428329], [5.995384, 8.014386, 9.500577], [7.991832, 0.91881, 8.628457], [7.993256, 7.101348, 7.522248], [6.084665, 0.032532, 6.938514], [7.997384, 1.762817, 5.622955], [1.976183, 3.521249, 16.337437], [1.976904, 0.84631, 17.006325], [7.965129, 2.609641, 17.945146], [7.967283, -0.040935, 18.884671], [1.9755, 1.727673, 19.729126], [7.974199, 3.524137, 20.643802], [7.997535, 6.287841, 0.942417], [2.004666, 8.047908, 1.751338], [1.991759, 5.379947, 2.721842], [7.99524, 7.122325, 3.729027], [7.992884, 4.418077, 4.348121], [7.971572, 1.720707, 15.069846], [1.991179, 3.55608, 13.803492], [7.984143, 5.35098, 13.094842], [7.987403, 2.646121, 12.18048], [1.985765, 4.47769, 11.225878], [5.990858, 1.787759, 10.388467], [7.990866, 3.545265, 9.506199], [1.988632, 5.357982, 8.538243], [2.015568, 2.66114, 7.631923], [7.994069, 4.397128, 6.900486], [2.058882, 6.230956, 5.624007], [3.99915, 8.247562, 5.632068]]}, "relaxed_by_dft_angstrom": {"symbols": ["Al", "Al", "Al", "Al", "Al", "Al", "Al", "Al", "Al", "Al", "Al", "Al", "Al", "Al", "Al", "Al", "Al", "Al", "Al", "Al", "Al", "Al", "Al", "Al", "Al", "Al", "Al", "Al", "Al", "Al", "Al", "Al", "Al", "Al", "Al", "Al", "Al", "Al", "Al", "Al", "Al", "Al", "Al", "Al", "Al", "Al", "Al", "Al", "Al", "Al", "Al", "Al", "Al", "Al", "Al", "Al", "Al", "Al", "Al", "Al", "Al", "Al", "Al", "Al", "Al", "Al", "Al", "Al", "Al", "Al", "Al", "Al", "Al", "Al", "Al", "Al", "Al", "Al", "Al", "Al", "Al", "Al", "Al", "Al", "Al", "Al", "Al", "Al", "Pd"], "cell": [[7.9864, 0.0, 0.0], [0.0, 8.929067, 0.0], [1.963323, -0.967316, 20.647925]], "positions": [[3.977277, 7.976719, 16.326761], [3.97839, 5.307861, 17.004126], [1.978129, 7.067366, 17.938821], [1.975277, 4.426708, 18.899689], [3.964522, 6.191613, 19.732486], [9.961573, -0.951222, 20.629772], [2.014589, 1.818705, 0.874198], [4.002859, 3.579062, 1.746606], [4.003855, 0.91895, 2.681347], [2.020025, 2.68538, 3.608475], [1.918282, 0.050947, 4.306989], [1.982027, 6.184153, 15.067591], [3.993567, 8.016566, 13.79322], [1.992329, 0.884596, 13.126132], [1.990267, 7.117825, 12.172247], [3.992954, 0.020464, 11.237347], [7.988219, 6.246974, 10.338871], [1.99127, 8.013068, 9.514831], [3.995267, 0.889828, 8.56573], [3.995347, 7.076196, 7.8077], [1.897916, 0.024217, 6.934854], [4.002241, 1.951935, 5.613932], [5.97265, 3.508862, 16.324182], [5.972064, 0.845677, 17.004355], [3.975358, 2.611634, 17.941138], [3.9716, -0.033048, 18.879657], [5.967814, 1.737063, 19.726499], [3.966587, 3.520739, 20.636529], [4.002526, 6.256208, 0.841797], [6.00633, 8.046161, 1.74195], [6.009917, 5.370886, 2.705425], [4.003582, 7.100084, 3.445472], [4.004175, 4.488192, 4.339411], [3.984033, 1.716994, 15.068276], [5.993438, 3.55963, 13.798032], [3.990264, 5.348737, 13.134971], [3.991402, 2.663186, 12.187066], [5.996693, 4.48087, 11.228064], [2.00524, 1.782364, 10.394586], [3.994059, 3.543807, 9.512419], [6.001331, 5.345966, 8.544953], [5.978609, 2.657089, 7.646417], [3.996737, 4.46278, 6.905209], [5.950878, 6.275941, 5.622685], [7.964942, 7.969187, 16.335964], [7.964947, 5.305261, 17.014625], [5.967967, 7.076335, 17.949755], [5.968976, 4.427368, 18.870848], [7.971473, 6.1913, 19.738148], [5.96674, -0.945414, 20.629847], [5.992604, 1.819603, 0.876028], [7.997197, 3.571557, 1.742224], [7.996978, 0.944064, 2.627616], [5.986368, 2.684128, 3.607956], [6.087356, 0.049909, 4.310486], [5.982617, 6.174832, 15.068148], [7.983807, 8.009889, 13.805692], [5.990012, 0.884207, 13.12178], [5.995929, 7.117108, 12.171265], [7.986821, 0.010146, 11.244411], [3.992961, 6.224546, 10.428158], [5.99796, 8.013103, 9.515415], [7.988622, 0.915866, 8.631984], [7.990468, 7.088419, 7.580339], [6.096824, 0.024742, 6.936475], [7.991539, 1.785794, 5.621471], [1.976134, 3.511097, 16.340194], [1.978298, 0.836567, 17.006997], [7.963427, 2.608561, 17.944092], [7.966116, -0.035064, 18.882624], [1.974829, 1.725215, 19.726501], [7.968262, 3.52083, 20.638754], [7.997393, 6.279637, 0.921857], [2.000774, 8.046184, 1.739592], [1.997805, 5.371911, 2.705701], [7.995321, 7.118711, 3.674914], [7.996506, 4.428838, 4.34627], [7.974616, 1.707536, 15.06773], [1.989549, 3.560206, 13.808708], [7.985131, 5.350688, 13.092644], [7.987556, 2.645799, 12.186098], [1.990056, 4.479622, 11.23039], [5.983275, 1.782381, 10.394298], [7.988366, 3.534691, 9.517766], [1.989301, 5.344688, 8.544694], [2.012931, 2.657081, 7.645276], [7.989044, 4.395901, 6.899361], [2.050939, 6.274701, 5.622219], [3.999567, 8.266536, 5.631472]]}}, {"cell": "Σ5(210) tilt boundary with one Pd", "site": "in place of one Al, 0.3 Å from site 1, with like sites only 2.54 Å apart, 9 neighbours at 2.50–2.79 Å and the next at 3.44", "energy_from_the_grain_eV": -0.367, "k_mesh": [6, 6, 3], "energy_eV": -53997.46009113091, "stress_GPa": [[1.2739, -0.011, -0.044], [-0.011, 1.3677, -0.3725], [-0.044, -0.3725, 0.3395]], "total_site_moment_bohr_magnetons": 0.0, "start_made_by": "relaxation in the learned potential PET-OMat", "start_angstrom": {"symbols": ["Al", "Al", "Al", "Al", "Al", "Al", "Al", "Al", "Al", "Al", "Al", "Al", "Pd", "Al", "Al", "Al", "Al", "Al", "Al", "Al", "Al", "Al", "Al", "Al", "Al", "Al", "Al", "Al", "Al", "Al", "Al", "Al", "Al", "Al", "Al", "Al", "Al", "Al", "Al", "Al", "Al", "Al", "Al", "Al", "Al", "Al", "Al", "Al", "Al", "Al", "Al", "Al", "Al", "Al", "Al", "Al", "Al", "Al", "Al", "Al", "Al", "Al", "Al", "Al", "Al", "Al", "Al", "Al", "Al", "Al", "Al", "Al", "Al", "Al", "Al", "Al", "Al", "Al", "Al", "Al", "Al", "Al", "Al", "Al", "Al", "Al", "Al", "Al"], "cell": [[7.9864, 0.0, 0.0], [0.0, 8.929067, 0.0], [1.963323, -0.967316, 20.647925]], "positions": [[3.976336, 8.213924, 16.079149], [3.972928, 5.464211, 16.994366], [2.028635, 7.218076, 17.868224], [1.97513, 4.543211, 18.900054], [3.971029, 6.301071, 19.730482], [9.963892, -0.859052, 20.627511], [2.005607, 1.883006, 0.884631], [4.000177, 3.639342, 1.767526], [3.997624, 0.975074, 2.709463], [1.99972, 2.724633, 3.643137], [1.996571, 0.056223, 4.353139], [1.994424, 6.284163, 15.023173], [3.976957, 7.625685, 13.66969], [2.167775, 0.677326, 13.374178], [1.965795, 6.98738, 12.149336], [3.982413, -0.136026, 11.291076], [7.978305, 6.122481, 10.340681], [2.006898, 7.90505, 9.50887], [3.987671, 0.798806, 8.558465], [3.989952, 7.051293, 7.584375], [1.988135, -0.074835, 6.90552], [3.993489, 1.796144, 5.623135], [5.985714, 3.699889, 16.330056], [5.967854, 0.975214, 16.962101], [3.972072, 2.756602, 17.960689], [3.971958, 0.065667, 18.82213], [5.966118, 1.819313, 19.728341], [3.97015, 3.606835, 20.66461], [4.004171, 6.358175, 0.909473], [5.996924, 8.112004, 1.765229], [5.99418, 5.441874, 2.713672], [3.997193, 7.19255, 3.656556], [3.994276, 4.514353, 4.355513], [3.974188, 2.045979, 15.19046], [5.994868, 3.453535, 13.797023], [3.979426, 5.164324, 13.05677], [3.98135, 2.504351, 12.184309], [5.986794, 4.340963, 11.223487], [2.000826, 1.638467, 10.426787], [3.987816, 3.407887, 9.490995], [5.98853, 5.26626, 8.540144], [5.994289, 2.578082, 7.61019], [3.990738, 4.374675, 6.90199], [5.993905, 6.273125, 5.616053], [7.96838, 8.075985, 16.305479], [7.966533, 5.438923, 17.039033], [5.917193, 7.216728, 17.869491], [5.968514, 4.542733, 18.901371], [7.964403, 6.307541, 19.728501], [5.962475, -0.859046, 20.628356], [5.99798, 1.887283, 0.905174], [7.995029, 3.641092, 1.764313], [7.992234, 0.976029, 2.705455], [5.993129, 2.726593, 3.649656], [5.992861, 0.057059, 4.355722], [5.954125, 6.282474, 15.023507], [7.969858, 7.97154, 13.774584], [5.787374, 0.676988, 13.375472], [5.992523, 6.986537, 12.15123], [7.977787, -0.096132, 11.25881], [3.984601, 6.095663, 10.319815], [5.966897, 7.905273, 9.511453], [7.982026, 0.802877, 8.572999], [7.983219, 7.055377, 7.605982], [5.991282, -0.07611, 6.908004], [7.987913, 1.809049, 5.60928], [1.961602, 3.700197, 16.327842], [1.980416, 0.976221, 16.959481], [7.966179, 2.710445, 17.938545], [7.965879, 0.053746, 18.870203], [1.976292, 1.819705, 19.727617], [7.962803, 3.600632, 20.650532], [7.992982, 6.358688, 0.907479], [2.005295, 8.110509, 1.761692], [2.002514, 5.4446, 2.717606], [7.989077, 7.192863, 3.649838], [7.987721, 4.516333, 4.351498], [7.967368, 1.742395, 15.045869], [1.962605, 3.45262, 13.79517], [7.973818, 5.28284, 13.127961], [7.973929, 2.491035, 12.208342], [1.981922, 4.341541, 11.221978], [5.969384, 1.637507, 10.427289], [7.980515, 3.428508, 9.497971], [1.987802, 5.265913, 8.53845], [1.986837, 2.579008, 7.609444], [7.982001, 4.385007, 6.89936], [1.994432, 6.273217, 5.616811]]}, "relaxed_by_dft_angstrom": {"symbols": ["Al", "Al", "Al", "Al", "Al", "Al", "Al", "Al", "Al", "Al", "Al", "Al", "Pd", "Al", "Al", "Al", "Al", "Al", "Al", "Al", "Al", "Al", "Al", "Al", "Al", "Al", "Al", "Al", "Al", "Al", "Al", "Al", "Al", "Al", "Al", "Al", "Al", "Al", "Al", "Al", "Al", "Al", "Al", "Al", "Al", "Al", "Al", "Al", "Al", "Al", "Al", "Al", "Al", "Al", "Al", "Al", "Al", "Al", "Al", "Al", "Al", "Al", "Al", "Al", "Al", "Al", "Al", "Al", "Al", "Al", "Al", "Al", "Al", "Al", "Al", "Al", "Al", "Al", "Al", "Al", "Al", "Al", "Al", "Al", "Al", "Al", "Al", "Al"], "cell": [[7.9864, 0.0, 0.0], [0.0, 8.929067, 0.0], [1.963323, -0.967316, 20.647925]], "positions": [[3.973079, 8.150482, 16.136978], [3.971242, 5.441907, 17.029834], [2.006418, 7.203424, 17.903723], [1.970293, 4.540482, 18.900889], [3.970493, 6.298506, 19.746193], [9.961785, -0.852188, 20.63974], [2.005525, 1.893625, 0.900343], [4.002377, 3.654206, 1.76799], [3.998941, 0.999543, 2.712585], [2.000054, 2.751752, 3.647013], [2.003715, 0.083814, 4.350826], [2.01795, 6.258449, 15.031796], [3.980164, 7.702977, 13.674484], [2.093637, 0.700149, 13.244618], [1.984518, 6.990904, 12.157006], [3.983693, -0.131282, 11.268235], [7.977581, 6.126348, 10.34622], [1.999916, 7.890663, 9.504587], [3.985761, 0.783347, 8.56247], [3.987326, 7.032051, 7.588637], [1.986493, -0.08819, 6.903278], [3.993, 1.799896, 5.620516], [5.971149, 3.67358, 16.320202], [5.968388, 0.97076, 16.99792], [3.970262, 2.745876, 17.956462], [3.970446, 0.06645, 18.842771], [5.965456, 1.825133, 19.737195], [3.969468, 3.611001, 20.660277], [4.005201, 6.364741, 0.912885], [5.995838, 8.124541, 1.772228], [5.998297, 5.461859, 2.713127], [4.002227, 7.21908, 3.656812], [3.998609, 4.545823, 4.344219], [3.976281, 1.883937, 15.13975], [5.979791, 3.436394, 13.790418], [3.982238, 5.210755, 13.060201], [3.983104, 2.531998, 12.164576], [5.983717, 4.361442, 11.214028], [1.994405, 1.641598, 10.411912], [3.985565, 3.413154, 9.490697], [5.984426, 5.249058, 8.531015], [5.989, 2.560123, 7.623192], [3.985148, 4.348166, 6.8882], [5.99498, 6.286478, 5.620911], [7.964625, 8.078898, 16.309875], [7.96479, 5.433064, 17.034889], [5.934431, 7.205545, 17.904305], [5.969427, 4.541787, 18.900118], [7.961751, 6.301624, 19.741846], [5.962349, -0.851008, 20.640407], [5.997422, 1.897596, 0.908816], [7.993245, 3.654992, 1.76809], [7.995255, 0.995267, 2.708628], [5.999015, 2.755031, 3.654377], [5.99531, 0.086797, 4.353633], [5.937396, 6.262542, 15.033851], [7.975162, 7.924463, 13.778051], [5.868691, 0.699497, 13.24713], [5.980694, 6.991044, 12.158769], [7.976071, -0.100087, 11.256518], [3.984948, 6.100903, 10.315814], [5.970163, 7.890294, 9.505489], [7.979728, 0.781681, 8.578255], [7.981712, 7.040553, 7.613818], [5.988215, -0.089061, 6.905349], [7.988399, 1.818607, 5.616469], [1.971487, 3.671301, 16.318797], [1.97667, 0.969291, 16.997944], [7.964249, 2.715135, 17.938379], [7.963624, 0.058, 18.882168], [1.97401, 1.824749, 19.7403], [7.961574, 3.609711, 20.65107], [7.990668, 6.365226, 0.914177], [2.005884, 8.122607, 1.76887], [2.003021, 5.465497, 2.713656], [7.989481, 7.220159, 3.657416], [7.995083, 4.549368, 4.349115], [7.971914, 1.72096, 15.045385], [1.983256, 3.438916, 13.789012], [7.973842, 5.265778, 13.121593], [7.975766, 2.514807, 12.194628], [1.983413, 4.361222, 11.213166], [5.973739, 1.641101, 10.41243], [7.978051, 3.417589, 9.501458], [1.98721, 5.248559, 8.532254], [1.985657, 2.558562, 7.62618], [7.981435, 4.368456, 6.896158], [1.993718, 6.285463, 5.621811]]}}, {"cell": "Σ5(210) tilt boundary with one Pd", "site": "in place of one Al, 0.3 Å from site 1, with like sites only 2.54 Å apart, 9 neighbours at 2.50–2.76 Å and the next at 3.51", "energy_from_the_grain_eV": -0.35, "k_mesh": [6, 6, 3], "energy_eV": -53997.44284821769, "stress_GPa": [[1.3359, -0.0029, -0.0482], [-0.0029, 1.3179, 0.3242], [-0.0482, 0.3242, 0.354]], "total_site_moment_bohr_magnetons": 0.0, "start_made_by": "relaxation in the learned potential PET-OMat", "start_angstrom": {"symbols": ["Al", "Al", "Al", "Al", "Al", "Al", "Al", "Al", "Al", "Al", "Al", "Al", "Al", "Al", "Al", "Al", "Al", "Al", "Al", "Al", "Al", "Al", "Al", "Al", "Al", "Al", "Al", "Al", "Al", "Al", "Al", "Al", "Al", "Al", "Al", "Al", "Al", "Al", "Al", "Al", "Al", "Al", "Al", "Al", "Al", "Al", "Al", "Al", "Al", "Al", "Al", "Al", "Al", "Al", "Pd", "Al", "Al", "Al", "Al", "Al", "Al", "Al", "Al", "Al", "Al", "Al", "Al", "Al", "Al", "Al", "Al", "Al", "Al", "Al", "Al", "Al", "Al", "Al", "Al", "Al", "Al", "Al", "Al", "Al", "Al", "Al", "Al", "Al"], "cell": [[7.9864, 0.0, 0.0], [0.0, 8.929067, 0.0], [1.963323, -0.967316, 20.647925]], "positions": [[3.971973, 8.035065, 16.326002], [3.971098, 5.372602, 17.02883], [1.976213, 7.154358, 17.976706], [1.977998, 4.522474, 18.92466], [3.969321, 6.295393, 19.790912], [9.943536, -0.832833, 20.707505], [2.00342, 1.942889, 0.921165], [3.992581, 3.72467, 1.793921], [3.975813, 1.061407, 2.722165], [1.998264, 2.751802, 3.696743], [1.996092, 0.054481, 4.334787], [1.975285, 6.172781, 15.051136], [3.986239, 7.939434, 13.773017], [1.984564, 0.796333, 13.072949], [1.986976, 7.018093, 12.133504], [3.989243, -0.100999, 11.164932], [7.979516, 6.127733, 10.305031], [1.992933, 7.895017, 9.437032], [4.048766, 0.741629, 8.438509], [3.996626, 6.99006, 7.519846], [1.99629, -0.104903, 6.865462], [4.006324, 1.710686, 5.582946], [5.971105, 3.576001, 16.333913], [5.968133, 0.9088, 17.030513], [3.969657, 2.688252, 17.965995], [3.970292, 0.038586, 18.919231], [5.959075, 1.8351, 19.766791], [3.967579, 3.641532, 20.683758], [4.014437, 6.424271, 1.001935], [5.994462, 8.19333, 1.86848], [5.993273, 5.550641, 2.762783], [4.206685, 7.370205, 3.992168], [3.963874, 4.590516, 4.357315], [3.974059, 1.704643, 15.046448], [5.977969, 3.470197, 13.784019], [3.9852, 5.266561, 13.076029], [3.981017, 2.549034, 12.130932], [5.981681, 4.366755, 11.204357], [1.990867, 1.639678, 10.307043], [3.988707, 3.4072, 9.468515], [5.986118, 5.201655, 8.534038], [5.987992, 2.502109, 7.555678], [3.97369, 4.260508, 6.885351], [5.99029, 5.909316, 5.768658], [7.965241, 8.033338, 16.32641], [7.965541, 5.375757, 17.040515], [5.964822, 7.153598, 17.976152], [5.962075, 4.522865, 18.925936], [7.962991, 6.300427, 19.786647], [5.979892, -0.832171, 20.706336], [5.996784, 1.971421, 0.900877], [8.00068, 3.725771, 1.794875], [8.007336, 1.060255, 2.722586], [5.992745, 2.889863, 3.62129], [5.988079, 0.435275, 4.231668], [5.973276, 6.171405, 15.050967], [7.967713, 7.939684, 13.772209], [5.97763, 0.79952, 13.065279], [5.979293, 7.026384, 12.105418], [7.97572, -0.101685, 11.164771], [3.988296, 6.128196, 10.305243], [5.986433, 7.882196, 9.389034], [7.926604, 0.741722, 8.439029], [7.981351, 6.989626, 7.519692], [5.99001, -0.259872, 6.615708], [7.976084, 1.711814, 5.583242], [1.971669, 3.574749, 16.329964], [1.976119, 0.907575, 17.030017], [7.964543, 2.692021, 17.974495], [7.96391, 0.046272, 18.906942], [1.978923, 1.834294, 19.767634], [7.962044, 3.66257, 20.68068], [7.9792, 6.425805, 1.003689], [2.004821, 8.156899, 1.823242], [2.000399, 5.565551, 2.778451], [7.772894, 7.371887, 3.996848], [8.016249, 4.592338, 4.357757], [7.96863, 1.701313, 15.048382], [1.983009, 3.475732, 13.779038], [7.970439, 5.267105, 13.074047], [7.978612, 2.548262, 12.129712], [1.989818, 4.371043, 11.188863], [5.983762, 1.648462, 10.307683], [7.982536, 3.407816, 9.468853], [1.993899, 5.25245, 8.506978], [1.994789, 2.52589, 7.605414], [8.002212, 4.260312, 6.885746], [1.998201, 6.258453, 5.607433]]}, "relaxed_by_dft_angstrom": {"symbols": ["Al", "Al", "Al", "Al", "Al", "Al", "Al", "Al", "Al", "Al", "Al", "Al", "Al", "Al", "Al", "Al", "Al", "Al", "Al", "Al", "Al", "Al", "Al", "Al", "Al", "Al", "Al", "Al", "Al", "Al", "Al", "Al", "Al", "Al", "Al", "Al", "Al", "Al", "Al", "Al", "Al", "Al", "Al", "Al", "Al", "Al", "Al", "Al", "Al", "Al", "Al", "Al", "Al", "Al", "Pd", "Al", "Al", "Al", "Al", "Al", "Al", "Al", "Al", "Al", "Al", "Al", "Al", "Al", "Al", "Al", "Al", "Al", "Al", "Al", "Al", "Al", "Al", "Al", "Al", "Al", "Al", "Al", "Al", "Al", "Al", "Al", "Al", "Al"], "cell": [[7.9864, 0.0, 0.0], [0.0, 8.929067, 0.0], [1.963323, -0.967316, 20.647925]], "positions": [[3.971704, 8.048958, 16.318819], [3.970976, 5.387958, 17.036768], [1.97821, 7.17036, 17.974258], [1.977136, 4.534938, 18.923396], [3.968566, 6.307875, 19.798701], [9.947216, -0.829036, 20.698247], [2.003987, 1.931669, 0.929226], [3.995832, 3.698031, 1.790798], [3.995821, 1.055421, 2.727612], [2.001331, 2.77763, 3.703041], [2.000136, 0.107738, 4.340706], [1.977837, 6.172295, 15.058146], [3.987527, 7.917445, 13.771376], [1.984591, 0.780688, 13.08432], [1.986879, 7.005261, 12.134934], [3.988124, -0.111982, 11.174944], [7.979635, 6.117094, 10.321621], [1.989738, 7.886002, 9.450484], [4.022699, 0.749079, 8.472869], [3.989571, 6.989075, 7.562622], [1.992562, -0.120825, 6.867886], [4.033765, 1.724995, 5.59981], [5.966998, 3.593437, 16.33154], [5.964408, 0.924088, 17.029517], [3.969612, 2.705137, 17.968619], [3.970278, 0.052303, 18.915998], [5.959444, 1.84088, 19.762141], [3.967615, 3.639845, 20.687067], [4.008529, 6.412223, 0.985231], [5.996025, 8.183718, 1.841477], [5.995714, 5.512267, 2.730837], [4.124029, 7.343734, 3.832617], [3.996862, 4.608524, 4.351016], [3.973872, 1.704455, 15.051718], [5.981175, 3.453263, 13.785617], [3.985614, 5.249709, 13.084253], [3.981255, 2.535363, 12.140647], [5.981159, 4.355006, 11.201358], [1.989295, 1.639073, 10.321636], [3.983599, 3.405652, 9.472403], [5.985006, 5.209981, 8.52993], [5.985641, 2.513055, 7.605268], [3.989297, 4.278002, 6.875522], [5.99022, 6.083661, 5.717427], [7.96352, 8.049001, 16.32661], [7.964676, 5.392783, 17.04193], [5.961622, 7.169606, 17.974469], [5.961258, 4.535077, 18.925576], [7.962257, 6.30314, 19.786523], [5.975699, -0.829206, 20.697529], [5.996956, 1.956701, 0.89614], [7.998031, 3.698259, 1.792267], [7.994225, 1.056076, 2.728681], [5.995025, 2.836723, 3.628179], [5.993477, 0.339736, 4.244573], [5.975357, 6.168555, 15.055199], [7.970673, 7.919197, 13.775541], [5.980166, 0.78619, 13.07706], [5.980987, 7.01111, 12.118845], [7.975319, -0.11272, 11.176142], [3.985732, 6.117028, 10.320626], [5.984393, 7.878966, 9.408339], [7.946648, 0.748711, 8.47471], [7.98354, 6.987841, 7.560447], [5.986288, -0.194214, 6.687522], [7.946648, 1.722286, 5.601893], [1.974256, 3.594737, 16.328727], [1.978137, 0.92372, 17.029777], [7.963055, 2.710804, 17.964187], [7.961811, 0.06121, 18.904076], [1.978374, 1.840592, 19.762065], [7.961834, 3.647474, 20.676319], [7.98551, 6.412482, 0.985457], [2.003775, 8.152995, 1.825145], [2.002913, 5.532048, 2.762584], [7.862955, 7.344469, 3.831936], [7.992495, 4.60941, 4.35121], [7.972062, 1.700112, 15.051163], [1.983362, 3.456344, 13.780037], [7.972418, 5.251626, 13.083155], [7.979605, 2.536957, 12.136499], [1.988654, 4.35983, 11.189837], [5.982583, 1.642727, 10.32976], [7.983191, 3.404769, 9.472856], [1.990461, 5.23873, 8.504065], [1.991882, 2.524935, 7.598762], [7.980798, 4.274901, 6.874402], [1.998389, 6.269488, 5.60422]]}}, {"cell": "clean Σ9(221) tilt boundary", "dft_version": "0.2.0", "k_mesh": [6, 6, 2], "energy_eV": -51873.95274300951, "stress_GPa": [[0.6653, -0.0, -0.0], [-0.0, 0.4298, -0.0756], [-0.0, -0.0756, -0.1205]], "total_site_moment_bohr_magnetons": 0.0, "start_made_by": "relaxation in the learned potential PET-OMat", "start_angstrom": {"symbols": ["Al", "Al", "Al", "Al", "Al", "Al", "Al", "Al", "Al", "Al", "Al", "Al", "Al", "Al", "Al", "Al", "Al", "Al", "Al", "Al", "Al", "Al", "Al", "Al", "Al", "Al", "Al", "Al", "Al", "Al", "Al", "Al", "Al", "Al", "Al", "Al", "Al", "Al", "Al", "Al", "Al", "Al", "Al", "Al", "Al", "Al", "Al", "Al", "Al", "Al", "Al", "Al", "Al", "Al", "Al", "Al", "Al", "Al", "Al", "Al", "Al", "Al", "Al", "Al", "Al", "Al", "Al", "Al", "Al", "Al", "Al", "Al", "Al", "Al", "Al", "Al", "Al", "Al", "Al", "Al", "Al", "Al", "Al", "Al", "Al", "Al", "Al", "Al", "Al", "Al", "Al", "Al", "Al", "Al", "Al", "Al"], "cell": [[8.470856, 0.0, 0.0], [0.0, 8.470856, 0.0], [-0.0, -1.976533, 22.169873]], "positions": [[0.696981, 6.234235, 17.330133], [2.10879, 0.186205, 16.924385], [0.696981, 1.96728, 18.621892], [2.10879, 4.391044, 18.980704], [0.696981, -1.683618, 19.920353], [2.10879, 0.587889, 20.543976], [0.696981, 2.988031, 21.191383], [2.10879, 5.304702, 21.759375], [0.696981, 1.185464, 0.437215], [2.10879, 3.502134, 1.005208], [0.696981, 5.902277, 1.652615], [2.10879, 8.173784, 2.276238], [0.696981, 2.099122, 3.215887], [2.10879, 4.522885, 3.574698], [0.696981, 6.30396, 5.272205], [2.10879, 0.255931, 4.866457], [0.696981, 2.575184, 16.034259], [2.10879, 4.859469, 15.412936], [0.696981, -1.197228, 14.764753], [2.10879, 1.113983, 14.130154], [0.696981, 3.473735, 13.374828], [2.10879, 5.840253, 12.779496], [0.696981, -0.286709, 12.099228], [2.10879, 2.048191, 11.437266], [0.696981, 4.441974, 10.759324], [2.10879, 6.776875, 10.097363], [0.696981, 0.649913, 9.417095], [2.10879, 3.016431, 8.821762], [0.696981, 5.376183, 8.066436], [2.10879, 7.687393, 7.431838], [0.696981, 1.630697, 6.783655], [2.10879, 3.914982, 6.162332], [3.5206, 6.234235, 17.330133], [4.932409, 0.186205, 16.924385], [3.5206, 1.96728, 18.621892], [4.932409, 4.391044, 18.980704], [3.5206, -1.683618, 19.920353], [4.932409, 0.587889, 20.543976], [3.5206, 2.988031, 21.191383], [4.932409, 5.304702, 21.759375], [3.5206, 1.185464, 0.437215], [4.932409, 3.502134, 1.005208], [3.5206, 5.902277, 1.652615], [4.932409, 8.173784, 2.276238], [3.5206, 2.099122, 3.215887], [4.932409, 4.522885, 3.574698], [3.5206, 6.30396, 5.272205], [4.932409, 0.255931, 4.866457], [3.5206, 2.575184, 16.034259], [4.932409, 4.859469, 15.412936], [3.5206, -1.197228, 14.764753], [4.932409, 1.113983, 14.130154], [3.5206, 3.473735, 13.374828], [4.932409, 5.840253, 12.779496], [3.5206, -0.286709, 12.099228], [4.932409, 2.048191, 11.437266], [3.5206, 4.441974, 10.759324], [4.932409, 6.776875, 10.097363], [3.5206, 0.649913, 9.417095], [4.932409, 3.016431, 8.821762], [3.5206, 5.376183, 8.066436], [4.932409, 7.687393, 7.431838], [3.5206, 1.630697, 6.783655], [4.932409, 3.914982, 6.162332], [6.344218, 6.234235, 17.330133], [7.756028, 0.186205, 16.924385], [6.344218, 1.96728, 18.621892], [7.756028, 4.391044, 18.980704], [6.344218, -1.683618, 19.920353], [7.756028, 0.587889, 20.543976], [6.344218, 2.988031, 21.191383], [7.756028, 5.304702, 21.759375], [6.344218, 1.185464, 0.437215], [7.756028, 3.502134, 1.005208], [6.344218, 5.902277, 1.652615], [7.756028, 8.173784, 2.276238], [6.344218, 2.099122, 3.215887], [7.756028, 4.522885, 3.574698], [6.344218, 6.30396, 5.272205], [7.756028, 0.255931, 4.866457], [6.344218, 2.575184, 16.034259], [7.756028, 4.859469, 15.412936], [6.344218, -1.197228, 14.764753], [7.756028, 1.113983, 14.130154], [6.344218, 3.473735, 13.374828], [7.756028, 5.840253, 12.779496], [6.344218, -0.286709, 12.099228], [7.756028, 2.048191, 11.437266], [6.344218, 4.441974, 10.759324], [7.756028, 6.776875, 10.097363], [6.344218, 0.649913, 9.417095], [7.756028, 3.016431, 8.821762], [6.344218, 5.376183, 8.066436], [7.756028, 7.687393, 7.431838], [6.344218, 1.630697, 6.783655], [7.756028, 3.914982, 6.162332]]}, "relaxed_by_dft_angstrom": {"symbols": ["Al", "Al", "Al", "Al", "Al", "Al", "Al", "Al", "Al", "Al", "Al", "Al", "Al", "Al", "Al", "Al", "Al", "Al", "Al", "Al", "Al", "Al", "Al", "Al", "Al", "Al", "Al", "Al", "Al", "Al", "Al", "Al", "Al", "Al", "Al", "Al", "Al", "Al", "Al", "Al", "Al", "Al", "Al", "Al", "Al", "Al", "Al", "Al", "Al", "Al", "Al", "Al", "Al", "Al", "Al", "Al", "Al", "Al", "Al", "Al", "Al", "Al", "Al", "Al", "Al", "Al", "Al", "Al", "Al", "Al", "Al", "Al", "Al", "Al", "Al", "Al", "Al", "Al", "Al", "Al", "Al", "Al", "Al", "Al", "Al", "Al", "Al", "Al", "Al", "Al", "Al", "Al", "Al", "Al", "Al", "Al"], "cell": [[8.470856, 0.0, 0.0], [0.0, 8.470856, 0.0], [0.0, -1.976533, 22.169873]], "positions": [[0.696981, 6.229001, 17.336479], [2.10879, 0.177222, 16.872557], [0.696981, 1.940327, 18.605692], [2.10879, 4.371226, 19.00581], [0.696981, -1.684727, 19.921226], [2.10879, 0.599334, 20.554629], [0.696981, 2.985345, 21.175423], [2.10879, 5.308832, 21.767718], [0.696981, 1.181334, 0.428872], [2.10879, 3.50482, 1.021167], [0.696981, 5.890831, 1.641961], [2.10879, 8.174893, 2.275364], [0.696981, 2.118939, 3.190781], [2.10879, 4.549839, 3.590899], [0.696981, 6.312944, 5.324033], [2.10879, 0.261165, 4.860111], [0.696981, 2.576846, 16.02574], [2.10879, 4.871409, 15.406802], [0.696981, -1.206397, 14.759712], [2.10879, 1.113511, 14.11714], [0.696981, 3.477314, 13.383515], [2.10879, 5.834682, 12.773413], [0.696981, -0.284554, 12.097152], [2.10879, 2.055143, 11.438552], [0.696981, 4.435023, 10.758039], [2.10879, 6.774719, 10.099438], [0.696981, 0.655483, 9.423177], [2.10879, 3.012851, 8.813076], [0.696981, 5.376655, 8.079451], [2.10879, 7.696562, 7.436878], [0.696981, 1.618757, 6.789789], [2.10879, 3.913319, 6.170851], [3.5206, 6.229001, 17.336479], [4.932409, 0.177222, 16.872557], [3.5206, 1.940327, 18.605692], [4.932409, 4.371226, 19.00581], [3.5206, -1.684727, 19.921226], [4.932409, 0.599334, 20.554629], [3.5206, 2.985345, 21.175423], [4.932409, 5.308832, 21.767718], [3.5206, 1.181334, 0.428872], [4.932409, 3.50482, 1.021167], [3.5206, 5.890831, 1.641961], [4.932409, 8.174893, 2.275364], [3.5206, 2.118939, 3.190781], [4.932409, 4.549839, 3.590899], [3.5206, 6.312944, 5.324033], [4.932409, 0.261165, 4.860111], [3.5206, 2.576846, 16.02574], [4.932409, 4.871409, 15.406802], [3.5206, -1.206397, 14.759712], [4.932409, 1.113511, 14.11714], [3.5206, 3.477314, 13.383515], [4.932409, 5.834682, 12.773413], [3.5206, -0.284554, 12.097152], [4.932409, 2.055143, 11.438552], [3.5206, 4.435023, 10.758039], [4.932409, 6.774719, 10.099438], [3.5206, 0.655483, 9.423177], [4.932409, 3.012851, 8.813076], [3.5206, 5.376655, 8.079451], [4.932409, 7.696562, 7.436878], [3.5206, 1.618757, 6.789789], [4.932409, 3.913319, 6.170851], [6.344218, 6.229001, 17.336479], [7.756028, 0.177222, 16.872557], [6.344218, 1.940327, 18.605692], [7.756028, 4.371226, 19.00581], [6.344218, -1.684727, 19.921226], [7.756028, 0.599334, 20.554629], [6.344218, 2.985345, 21.175423], [7.756028, 5.308832, 21.767718], [6.344218, 1.181334, 0.428872], [7.756028, 3.50482, 1.021167], [6.344218, 5.890831, 1.641961], [7.756028, 8.174893, 2.275364], [6.344218, 2.118939, 3.190781], [7.756028, 4.549839, 3.590899], [6.344218, 6.312944, 5.324033], [7.756028, 0.261165, 4.860111], [6.344218, 2.576846, 16.02574], [7.756028, 4.871409, 15.406802], [6.344218, -1.206397, 14.759712], [7.756028, 1.113511, 14.11714], [6.344218, 3.477314, 13.383515], [7.756028, 5.834682, 12.773413], [6.344218, -0.284554, 12.097152], [7.756028, 2.055143, 11.438552], [6.344218, 4.435023, 10.758039], [7.756028, 6.774719, 10.099438], [6.344218, 0.655483, 9.423177], [7.756028, 3.012851, 8.813076], [6.344218, 5.376655, 8.079451], [7.756028, 7.696562, 7.436878], [6.344218, 1.618757, 6.789789], [7.756028, 3.913319, 6.170851]]}}, {"cell": "Σ9(221) tilt boundary with one Pd", "site": "in place of one Al, with the grains slid, 10 neighbours at 2.55–2.79 Å and the next at 3.93", "energy_from_the_grain_eV": -0.323, "k_mesh": [6, 6, 2], "energy_eV": -58321.176329302274, "stress_GPa": [[1.0203, -0.0, -0.0], [-0.0, 0.6445, -0.2412], [-0.0, -0.2412, 0.3184]], "total_site_moment_bohr_magnetons": 0.0, "start_made_by": "relaxation in the learned potential PET-OMat", "start_angstrom": {"symbols": ["Al", "Al", "Al", "Al", "Al", "Al", "Al", "Al", "Al", "Al", "Al", "Al", "Al", "Al", "Al", "Al", "Al", "Al", "Al", "Al", "Al", "Al", "Al", "Al", "Al", "Al", "Al", "Al", "Al", "Al", "Al", "Pd", "Al", "Al", "Al", "Al", "Al", "Al", "Al", "Al", "Al", "Al", "Al", "Al", "Al", "Al", "Al", "Al", "Al", "Al", "Al", "Al", "Al", "Al", "Al", "Al", "Al", "Al", "Al", "Al", "Al", "Al", "Al", "Al", "Al", "Al", "Al", "Al", "Al", "Al", "Al", "Al", "Al", "Al", "Al", "Al", "Al", "Al", "Al", "Al", "Al", "Al", "Al", "Al", "Al", "Al", "Al", "Al", "Al", "Al", "Al", "Al", "Al", "Al", "Al", "Al"], "cell": [[8.470856, 0.0, 0.0], [0.0, 8.470856, 0.0], [0.0, -1.976533, 22.169873]], "positions": [[0.697596, 6.744036, 17.466555], [2.109733, 0.54465, 16.753841], [0.699035, 1.878351, 18.725433], [2.109733, 4.301892, 18.288091], [0.70169, -2.469767, 20.032212], [2.109733, -0.016645, 20.362207], [0.701593, 2.314502, 21.351307], [2.109733, 4.597111, 21.98426], [0.702872, 0.508831, 0.415454], [2.109733, 2.824476, 1.059223], [0.71219, 5.15518, 1.915631], [2.109733, 7.507477, 2.423053], [0.699451, 1.463198, 3.052269], [2.109733, 3.69296, 3.897221], [0.721234, 6.121647, 4.704615], [2.109733, 0.071186, 4.967215], [0.698326, 2.958946, 16.131412], [2.109733, 5.303648, 15.518346], [0.700492, -0.840136, 14.761602], [2.109733, 1.53965, 14.141308], [0.699115, 3.903964, 13.487563], [2.109733, 6.213135, 12.789527], [0.700681, 0.151301, 12.133372], [2.109733, 2.509856, 11.482793], [0.702175, 4.826294, 10.734213], [2.109733, 7.20696, 10.177642], [0.694258, 1.148821, 9.455309], [2.109733, 3.409806, 8.717104], [0.718597, 5.846002, 8.105483], [2.109733, 8.220292, 7.591292], [0.715794, 2.025975, 6.497476], [2.109733, 4.432253, 6.33066], [3.521871, 6.744036, 17.466555], [4.932305, 0.543181, 16.753896], [3.520432, 1.878351, 18.725433], [4.932964, 4.301672, 18.290658], [3.517777, -2.469767, 20.032212], [4.932123, -0.020091, 20.343738], [3.517874, 2.314502, 21.351307], [4.926728, 4.600268, 21.965873], [3.516595, 0.508831, 0.415454], [4.931457, 2.817869, 1.029468], [3.507277, 5.15518, 1.915631], [4.925966, 7.515734, 2.396589], [3.520016, 1.463198, 3.052269], [4.956005, 3.71138, 3.723466], [3.498233, 6.121647, 4.704615], [4.931246, 0.057153, 4.970372], [3.521141, 2.958946, 16.131412], [4.932452, 5.301504, 15.517782], [3.518975, -0.840136, 14.761602], [4.932515, 1.53771, 14.14569], [3.520352, 3.903964, 13.487563], [4.928514, 6.219382, 12.806697], [3.518786, 0.151301, 12.133372], [4.932815, 2.509467, 11.490233], [3.517292, 4.826294, 10.734213], [4.928838, 7.199776, 10.200985], [3.525209, 1.148821, 9.455309], [4.949237, 3.393981, 8.786421], [3.50087, 5.846002, 8.105483], [4.927445, 8.145032, 7.580993], [3.503673, 2.025975, 6.497476], [4.910181, 4.387064, 6.271045], [6.345161, 6.742654, 17.464622], [7.758018, 0.543181, 16.753896], [6.345161, 1.878865, 18.719304], [7.757359, 4.301672, 18.290658], [6.345161, -2.469549, 20.032712], [7.758199, -0.020091, 20.343738], [6.345161, 2.31612, 21.335941], [7.763595, 4.600268, 21.965873], [6.345161, 0.505739, 0.411084], [7.758866, 2.817869, 1.029468], [6.345161, 5.181879, 1.840958], [7.764357, 7.515734, 2.396589], [6.345161, 1.438867, 3.036704], [7.734318, 3.71138, 3.723466], [6.345161, 6.117889, 4.626986], [7.759077, 0.057153, 4.970372], [6.345161, 2.958145, 16.131913], [7.757871, 5.301504, 15.517782], [6.345161, -0.840592, 14.762356], [7.757808, 1.53771, 14.14569], [6.345161, 3.903611, 13.492619], [7.761809, 6.219382, 12.806697], [6.345161, 0.152417, 12.136665], [7.757508, 2.509467, 11.490233], [6.345161, 4.838301, 10.782104], [7.761485, 7.199776, 10.200985], [6.345161, 1.108546, 9.463427], [7.741086, 3.393981, 8.786421], [6.345161, 5.816957, 8.139795], [7.762878, 8.145032, 7.580993], [6.345161, 1.976724, 6.556861], [7.780142, 4.387064, 6.271045]]}, "relaxed_by_dft_angstrom": {"symbols": ["Al", "Al", "Al", "Al", "Al", "Al", "Al", "Al", "Al", "Al", "Al", "Al", "Al", "Al", "Al", "Al", "Al", "Al", "Al", "Al", "Al", "Al", "Al", "Al", "Al", "Al", "Al", "Al", "Al", "Al", "Al", "Pd", "Al", "Al", "Al", "Al", "Al", "Al", "Al", "Al", "Al", "Al", "Al", "Al", "Al", "Al", "Al", "Al", "Al", "Al", "Al", "Al", "Al", "Al", "Al", "Al", "Al", "Al", "Al", "Al", "Al", "Al", "Al", "Al", "Al", "Al", "Al", "Al", "Al", "Al", "Al", "Al", "Al", "Al", "Al", "Al", "Al", "Al", "Al", "Al", "Al", "Al", "Al", "Al", "Al", "Al", "Al", "Al", "Al", "Al", "Al", "Al", "Al", "Al", "Al", "Al"], "cell": [[8.470856, 0.0, 0.0], [0.0, 8.470856, 0.0], [0.0, -1.976533, 22.169873]], "positions": [[0.699274, 6.747426, 17.452975], [2.109733, 0.558955, 16.790582], [0.699073, 1.888204, 18.740158], [2.109733, 4.308927, 18.227488], [0.702663, -2.493054, 20.015137], [2.109733, -0.046949, 20.387494], [0.703899, 2.328695, 21.352993], [2.109733, 4.612381, 21.986852], [0.702074, 0.514729, 0.408089], [2.109733, 2.835679, 1.042052], [0.710483, 5.175828, 1.900776], [2.109733, 7.523246, 2.436434], [0.699065, 1.44842, 3.056721], [2.109733, 3.683005, 3.873039], [0.722132, 6.141442, 4.619747], [2.109733, 0.117472, 4.986301], [0.698142, 2.949614, 16.136583], [2.109733, 5.290537, 15.514534], [0.700372, -0.831022, 14.771311], [2.109733, 1.535107, 14.147118], [0.699434, 3.89694, 13.481039], [2.109733, 6.220349, 12.802009], [0.700459, 0.140001, 12.13346], [2.109733, 2.495145, 11.477302], [0.701824, 4.831828, 10.757866], [2.109733, 7.201005, 10.175325], [0.698332, 1.131866, 9.451704], [2.109733, 3.42219, 8.732628], [0.718467, 5.818192, 8.115633], [2.109733, 8.177884, 7.585835], [0.715381, 2.04493, 6.579632], [2.109733, 4.450909, 6.304983], [3.520192, 6.747426, 17.452975], [4.932797, 0.556799, 16.791834], [3.520393, 1.888204, 18.740158], [4.930887, 4.308854, 18.228373], [3.516804, -2.493054, 20.015137], [4.930584, -0.052802, 20.372946], [3.515567, 2.328695, 21.352993], [4.927745, 4.613724, 21.968517], [3.517393, 0.514729, 0.408089], [4.933569, 2.828536, 1.007744], [3.508983, 5.175828, 1.900776], [4.927427, 7.525665, 2.415583], [3.520402, 1.44842, 3.056721], [4.955904, 3.693918, 3.694805], [3.497334, 6.141442, 4.619747], [4.931863, 0.098363, 4.990956], [3.521324, 2.949614, 16.136583], [4.932502, 5.288029, 15.515414], [3.519095, -0.831022, 14.771311], [4.931092, 1.532269, 14.152228], [3.520033, 3.89694, 13.481039], [4.929906, 6.227022, 12.815719], [3.519007, 0.140001, 12.13346], [4.932215, 2.491174, 11.486242], [3.517643, 4.831828, 10.757866], [4.929063, 7.193601, 10.190736], [3.521135, 1.131866, 9.451704], [4.94852, 3.397264, 8.808487], [3.500999, 5.818192, 8.115633], [4.927384, 8.11586, 7.581774], [3.504086, 2.04493, 6.579632], [4.893063, 4.396678, 6.249477], [6.345161, 6.745525, 17.450582], [7.757525, 0.556799, 16.791834], [6.345161, 1.8906, 18.73723], [7.759436, 4.308854, 18.228373], [6.345161, -2.497499, 20.015204], [7.759739, -0.052802, 20.372946], [6.345161, 2.332789, 21.341355], [7.762577, 4.613724, 21.968517], [6.345161, 0.511893, 0.400036], [7.756754, 2.828536, 1.007744], [6.345161, 5.198915, 1.841168], [7.762895, 7.525665, 2.415583], [6.345161, 1.420708, 3.03226], [7.734419, 3.693918, 3.694805], [6.345161, 6.134092, 4.567756], [7.758459, 0.098363, 4.990956], [6.345161, 2.947444, 16.140716], [7.75782, 5.288029, 15.515414], [6.345161, -0.833583, 14.771931], [7.759231, 1.532269, 14.152228], [6.345161, 3.898256, 13.485607], [7.760417, 6.227022, 12.815719], [6.345161, 0.139468, 12.135429], [7.758108, 2.491174, 11.486242], [6.345161, 4.840622, 10.792757], [7.761259, 7.193601, 10.190736], [6.345161, 1.091003, 9.467404], [7.741803, 3.397264, 8.808487], [6.345161, 5.795384, 8.136645], [7.762939, 8.11586, 7.581774], [6.345161, 2.002288, 6.630087], [7.79726, 4.396678, 6.249477]]}}, {"cell": "Σ9(221) tilt boundary with one Pd", "site": "in place of one Al, 0.3 Å from site 2, with like sites only 2.82 Å apart, 10 neighbours at 2.58–2.86 Å and the next at 3.86", "energy_from_the_grain_eV": -0.165, "k_mesh": [6, 6, 2], "energy_eV": -58321.02304619051, "stress_GPa": [[0.8767, -0.0, -0.0], [-0.0, 0.7253, 0.2791], [-0.0, 0.2791, 0.2028]], "total_site_moment_bohr_magnetons": 0.0, "start_made_by": "relaxation in the learned potential PET-OMat", "start_angstrom": {"symbols": ["Al", "Al", "Al", "Al", "Al", "Al", "Al", "Al", "Al", "Al", "Al", "Al", "Al", "Al", "Al", "Al", "Al", "Al", "Al", "Al", "Al", "Al", "Al", "Al", "Al", "Al", "Al", "Al", "Al", "Al", "Al", "Al", "Al", "Al", "Al", "Al", "Al", "Al", "Al", "Al", "Al", "Al", "Al", "Al", "Al", "Al", "Al", "Al", "Al", "Al", "Al", "Al", "Al", "Al", "Al", "Al", "Al", "Al", "Al", "Al", "Al", "Al", "Al", "Al", "Al", "Al", "Al", "Al", "Al", "Al", "Al", "Al", "Al", "Al", "Al", "Pd", "Al", "Al", "Al", "Al", "Al", "Al", "Al", "Al", "Al", "Al", "Al", "Al", "Al", "Al", "Al", "Al", "Al", "Al", "Al", "Al"], "cell": [[8.470856, 0.0, 0.0], [0.0, 8.470856, 0.0], [0.0, -1.976533, 22.169873]], "positions": [[0.697291, 6.222787, 17.345785], [2.109192, 0.179506, 16.968983], [0.696374, 2.094891, 18.62265], [2.108022, 4.502142, 19.095616], [0.697874, -1.499578, 19.912293], [2.11446, 0.776497, 20.555152], [0.706259, 3.178019, 21.247766], [2.118671, 5.4964, 21.774559], [0.698917, 1.393679, 0.419922], [2.109585, 3.656456, 1.060791], [0.662365, 6.124097, 1.7435], [2.063406, 8.389376, 2.265025], [0.683111, 2.150805, 3.342243], [2.115681, 4.651651, 3.572707], [0.708409, 6.180922, 5.425968], [2.130559, 0.096163, 4.863633], [0.697771, 2.502062, 15.999135], [2.108282, 4.817159, 15.413764], [0.69802, -1.254482, 14.773773], [2.108964, 1.042256, 14.101072], [0.697297, 3.410496, 13.371467], [2.109599, 5.760393, 12.773544], [0.696842, -0.369978, 12.077903], [2.108777, 1.970301, 11.421115], [0.695939, 4.333962, 10.740425], [2.10955, 6.666663, 10.092989], [0.694461, 0.563107, 9.398538], [2.098832, 2.894154, 8.762811], [0.697722, 5.243981, 8.065188], [2.104249, 7.593447, 7.466486], [0.668049, 1.46366, 6.665114], [2.109746, 3.753743, 6.097783], [3.521544, 6.220893, 17.334682], [4.933896, 0.179506, 16.968983], [3.521544, 2.098281, 18.610263], [4.935066, 4.502142, 19.095616], [3.521544, -1.496873, 19.888934], [4.928627, 0.776497, 20.555152], [3.521544, 3.139445, 21.226746], [4.924417, 5.4964, 21.774559], [3.521544, 1.347206, 0.44257], [4.933503, 3.656456, 1.060791], [3.521544, 6.101803, 1.674717], [4.979682, 8.389376, 2.265025], [3.521544, 2.191025, 3.365939], [4.927406, 4.651651, 3.572707], [3.521544, 6.199449, 5.437112], [4.912529, 0.096163, 4.863633], [3.521544, 2.502002, 15.993308], [4.934806, 4.817159, 15.413764], [3.521544, -1.252056, 14.77349], [4.934124, 1.042256, 14.101072], [3.521544, 3.410813, 13.368078], [4.933489, 5.760393, 12.773544], [3.521544, -0.370285, 12.083196], [4.934311, 1.970301, 11.421115], [3.521544, 4.329605, 10.735675], [4.933538, 6.666663, 10.092989], [3.521544, 0.559814, 9.417187], [4.944256, 2.894154, 8.762811], [3.521544, 5.23733, 8.063567], [4.938838, 7.593447, 7.466486], [3.521544, 1.489883, 6.765618], [4.933341, 3.753743, 6.097783], [6.345796, 6.222787, 17.345785], [7.756972, 0.177982, 16.962664], [6.346713, 2.094891, 18.62265], [7.756972, 4.496008, 19.090733], [6.345213, -1.499578, 19.912293], [7.756972, 0.79055, 20.570445], [6.336829, 3.178019, 21.247766], [7.756972, 5.505945, 21.792415], [6.344171, 1.393679, 0.419922], [7.756972, 3.720756, 1.033432], [6.380722, 6.124097, 1.7435], [7.756972, 8.446137, 2.06501], [6.359977, 2.150805, 3.342243], [7.756972, 4.580448, 3.590905], [6.334679, 6.180922, 5.425968], [7.756972, -0.025155, 4.636258], [6.345317, 2.502062, 15.999135], [7.756972, 4.81887, 15.417681], [6.345068, -1.254482, 14.773773], [7.756972, 1.041648, 14.103262], [6.345791, 3.410496, 13.371467], [7.756972, 5.761881, 12.770376], [6.346246, -0.369978, 12.077903], [7.756972, 1.97015, 11.427019], [6.347149, 4.333962, 10.740425], [7.756972, 6.673139, 10.075467], [6.348627, 0.563107, 9.398538], [7.756972, 2.890179, 8.769301], [6.345366, 5.243981, 8.065188], [7.756972, 7.604449, 7.414943], [6.375039, 1.46366, 6.665114], [7.756972, 3.771175, 6.128732]]}, "relaxed_by_dft_angstrom": {"symbols": ["Al", "Al", "Al", "Al", "Al", "Al", "Al", "Al", "Al", "Al", "Al", "Al", "Al", "Al", "Al", "Al", "Al", "Al", "Al", "Al", "Al", "Al", "Al", "Al", "Al", "Al", "Al", "Al", "Al", "Al", "Al", "Al", "Al", "Al", "Al", "Al", "Al", "Al", "Al", "Al", "Al", "Al", "Al", "Al", "Al", "Al", "Al", "Al", "Al", "Al", "Al", "Al", "Al", "Al", "Al", "Al", "Al", "Al", "Al", "Al", "Al", "Al", "Al", "Al", "Al", "Al", "Al", "Al", "Al", "Al", "Al", "Al", "Al", "Al", "Al", "Pd", "Al", "Al", "Al", "Al", "Al", "Al", "Al", "Al", "Al", "Al", "Al", "Al", "Al", "Al", "Al", "Al", "Al", "Al", "Al", "Al"], "cell": [[8.470856, 0.0, 0.0], [0.0, 8.470856, 0.0], [0.0, -1.976533, 22.169873]], "positions": [[0.69449, 6.208114, 17.345432], [2.107676, 0.160433, 16.940031], [0.696029, 2.081602, 18.61786], [2.108986, 4.498964, 19.094763], [0.69995, -1.505249, 19.909126], [2.107559, 0.773792, 20.572059], [0.699797, 3.171284, 21.24616], [2.124877, 5.488376, 21.768872], [0.694642, 1.375569, 0.421252], [2.105847, 3.648143, 1.065539], [0.665836, 6.132467, 1.714936], [2.058506, 8.389939, 2.265974], [0.683759, 2.171435, 3.340631], [2.110367, 4.650495, 3.567011], [0.700508, 6.188768, 5.394114], [2.129411, 0.106257, 4.874974], [0.696168, 2.511691, 15.996863], [2.107994, 4.819707, 15.406577], [0.697798, -1.252894, 14.773228], [2.108448, 1.041341, 14.11076], [0.697821, 3.403776, 13.369217], [2.111709, 5.758902, 12.771536], [0.697143, -0.368568, 12.089092], [2.108102, 1.964969, 11.422288], [0.695763, 4.336993, 10.742783], [2.107275, 6.670248, 10.091631], [0.69373, 0.558677, 9.399433], [2.101791, 2.89876, 8.773319], [0.694539, 5.250523, 8.061422], [2.109476, 7.585113, 7.459849], [0.677503, 1.480963, 6.69809], [2.107667, 3.766919, 6.096563], [3.521544, 6.20373, 17.341704], [4.935412, 0.160433, 16.940031], [3.521544, 2.077531, 18.618883], [4.934102, 4.498964, 19.094763], [3.521544, -1.488606, 19.886875], [4.935529, 0.773792, 20.572059], [3.521544, 3.131216, 21.231898], [4.918211, 5.488376, 21.768872], [3.521544, 1.345294, 0.443521], [4.937241, 3.648143, 1.065539], [3.521544, 6.098973, 1.679997], [4.984582, 8.389939, 2.265974], [3.521544, 2.194886, 3.353745], [4.932721, 4.650495, 3.567011], [3.521544, 6.194059, 5.405678], [4.913676, 0.106257, 4.874974], [3.521544, 2.509837, 16.000908], [4.935093, 4.819707, 15.406577], [3.521544, -1.252787, 14.776844], [4.93464, 1.041341, 14.11076], [3.521544, 3.401713, 13.368016], [4.931379, 5.758902, 12.771536], [3.521544, -0.368326, 12.091924], [4.934986, 1.964969, 11.422288], [3.521544, 4.333917, 10.739727], [4.935812, 6.670248, 10.091631], [3.521544, 0.555859, 9.416255], [4.941297, 2.89876, 8.773319], [3.521544, 5.239628, 8.063728], [4.933612, 7.585113, 7.459849], [3.521544, 1.502715, 6.768845], [4.935421, 3.766919, 6.096563], [6.348597, 6.208114, 17.345432], [7.756972, 0.162181, 16.93067], [6.347059, 2.081602, 18.61786], [7.756972, 4.500907, 19.101561], [6.343138, -1.505249, 19.909126], [7.756972, 0.779761, 20.572759], [6.343291, 3.171284, 21.24616], [7.756972, 5.516711, 21.810148], [6.348446, 1.375569, 0.421252], [7.756972, 3.702993, 1.030245], [6.377252, 6.132467, 1.714936], [7.756972, 8.469495, 2.108075], [6.359329, 2.171435, 3.340631], [7.756972, 4.590317, 3.574731], [6.34258, 6.188768, 5.394114], [7.756972, 0.029488, 4.691202], [6.34692, 2.511691, 15.996863], [7.756972, 4.821815, 15.407177], [6.34529, -1.252894, 14.773228], [7.756972, 1.04396, 14.107231], [6.345267, 3.403776, 13.369217], [7.756972, 5.759762, 12.768541], [6.345944, -0.368568, 12.089092], [7.756972, 1.964127, 11.422264], [6.347325, 4.336993, 10.742783], [7.756972, 6.675001, 10.082694], [6.349357, 0.558677, 9.399433], [7.756972, 2.89758, 8.770061], [6.348549, 5.250523, 8.061422], [7.756972, 7.595165, 7.419936], [6.365585, 1.480963, 6.69809], [7.756972, 3.778049, 6.116518]]}}, {"cell": "Σ9(221) tilt boundary with one Pd", "site": "interstitial, with like sites only 2.15 Å apart, 9 neighbours at 2.39–2.91 Å and the next at 3.48", "energy_from_the_grain_eV": -0.026, "k_mesh": [6, 6, 2], "energy_eV": -58861.24711080926, "stress_GPa": [[0.1551, -0.1173, 0.2306], [-0.1173, -0.1515, 0.1399], [0.2306, 0.1399, -1.1762]], "total_site_moment_bohr_magnetons": 0.0, "start_made_by": "relaxation in the learned potential PET-OMat", "start_angstrom": {"symbols": ["Al", "Al", "Al", "Al", "Al", "Al", "Al", "Al", "Al", "Al", "Al", "Al", "Al", "Al", "Al", "Al", "Al", "Al", "Al", "Al", "Al", "Al", "Al", "Al", "Al", "Al", "Al", "Al", "Al", "Al", "Al", "Al", "Al", "Al", "Al", "Al", "Al", "Al", "Al", "Al", "Al", "Al", "Al", "Al", "Al", "Al", "Al", "Al", "Al", "Al", "Al", "Al", "Al", "Al", "Al", "Al", "Al", "Al", "Al", "Al", "Al", "Al", "Al", "Al", "Al", "Al", "Al", "Al", "Al", "Al", "Al", "Al", "Al", "Al", "Al", "Al", "Al", "Al", "Al", "Al", "Al", "Al", "Al", "Al", "Al", "Al", "Al", "Al", "Al", "Al", "Al", "Al", "Al", "Al", "Al", "Al", "Pd"], "cell": [[8.470856, 0.0, 0.0], [0.0, 8.470856, 0.0], [0.0, -1.976533, 22.169873]], "positions": [[0.714325, 6.194748, 17.332014], [2.128647, 0.135959, 16.921332], [0.807929, 1.992275, 18.559161], [2.199631, 4.434552, 19.019303], [0.850107, -1.532954, 19.875755], [2.245154, 0.730754, 20.54198], [0.832163, 3.087479, 21.070368], [2.270408, 5.462487, 21.699794], [0.83552, 1.359828, 0.405868], [2.268738, 3.651606, 1.007415], [0.835754, 5.988587, 1.398259], [2.35642, 8.43974, 2.147671], [0.768809, 2.385505, 3.235574], [2.244276, 4.674274, 3.542007], [0.442242, 6.052232, 5.880216], [2.109148, 0.51339, 4.820381], [0.65929, 2.499245, 15.994829], [2.087557, 4.804613, 15.415882], [0.664171, -1.268395, 14.777059], [2.071368, 1.032201, 14.117596], [0.65315, 3.3966, 13.404576], [2.059446, 5.754773, 12.798314], [0.639879, -0.376495, 12.110129], [2.048828, 1.968678, 11.458895], [0.626857, 4.319045, 10.830354], [2.043013, 6.673718, 10.129737], [0.61228, 0.569869, 9.471911], [2.034062, 2.904065, 8.818809], [0.613654, 5.193331, 8.270113], [2.014757, 7.639196, 7.508734], [0.589011, 1.500404, 6.836615], [1.999859, 3.719597, 6.085922], [3.537337, 6.187387, 17.319768], [4.948282, 0.138982, 16.93364], [3.629763, 2.01733, 18.576947], [5.025246, 4.440038, 19.023073], [3.678558, -1.523341, 19.840556], [5.078278, 0.741278, 20.522149], [3.666663, 3.104907, 21.131044], [5.085806, 5.466881, 21.684929], [3.709078, 1.352832, 0.34218], [5.091091, 3.637653, 1.017896], [3.684646, 6.047982, 1.549182], [5.128352, 8.341357, 2.226912], [3.673502, 2.250801, 3.200844], [5.022855, 4.726782, 3.562612], [3.30036, 6.36421, 5.390489], [4.899043, 0.186721, 4.854637], [3.482834, 2.498933, 15.997049], [4.911938, 4.802122, 15.411174], [3.488565, -1.267513, 14.778252], [4.892937, 1.0338, 14.118779], [3.476348, 3.404885, 13.387095], [4.879037, 5.755359, 12.794185], [3.463469, -0.375298, 12.117699], [4.867216, 1.974739, 11.458448], [3.450074, 4.341779, 10.767816], [4.855064, 6.663009, 10.119253], [3.440381, 0.562256, 9.48279], [4.854876, 2.927304, 8.815188], [3.412924, 5.256342, 8.048733], [4.822443, 7.616153, 7.505661], [3.475689, 1.513355, 6.870298], [4.796295, 3.787404, 6.07997], [6.360855, 6.19015, 17.320572], [7.769508, 0.138776, 16.920288], [6.460593, 2.016883, 18.570988], [7.846863, 4.436654, 19.020331], [6.505264, -1.522895, 19.847094], [7.893945, 0.734122, 20.548184], [6.48211, 3.105218, 21.125669], [7.895411, 5.462753, 21.709824], [6.491612, 1.343688, 0.385771], [7.879017, 3.653468, 1.055199], [6.459667, 6.034562, 1.535545], [7.908047, 8.365508, 2.217074], [6.474592, 2.215956, 3.42917], [7.838205, 4.847364, 3.590443], [6.144154, 6.23892, 5.533011], [7.750485, 0.070671, 4.895564], [6.305101, 2.497877, 15.993617], [7.735906, 4.803619, 15.417367], [6.30909, -1.266717, 14.778291], [7.716471, 1.031962, 14.115992], [6.29783, 3.403278, 13.388602], [7.701765, 5.755782, 12.804534], [6.280756, -0.372694, 12.116828], [7.692664, 1.968079, 11.459591], [6.270695, 4.338449, 10.782475], [7.671791, 6.669872, 10.150025], [6.244883, 0.572806, 9.480031], [7.660258, 2.904366, 8.817411], [6.244815, 5.232712, 8.095052], [7.624403, 7.633362, 7.563465], [6.25241, 1.497124, 6.803094], [7.606779, 3.700684, 6.052161], [1.067801, 6.959921, 3.688109]]}, "relaxed_by_dft_angstrom": {"symbols": ["Al", "Al", "Al", "Al", "Al", "Al", "Al", "Al", "Al", "Al", "Al", "Al", "Al", "Al", "Al", "Al", "Al", "Al", "Al", "Al", "Al", "Al", "Al", "Al", "Al", "Al", "Al", "Al", "Al", "Al", "Al", "Al", "Al", "Al", "Al", "Al", "Al", "Al", "Al", "Al", "Al", "Al", "Al", "Al", "Al", "Al", "Al", "Al", "Al", "Al", "Al", "Al", "Al", "Al", "Al", "Al", "Al", "Al", "Al", "Al", "Al", "Al", "Al", "Al", "Al", "Al", "Al", "Al", "Al", "Al", "Al", "Al", "Al", "Al", "Al", "Al", "Al", "Al", "Al", "Al", "Al", "Al", "Al", "Al", "Al", "Al", "Al", "Al", "Al", "Al", "Al", "Al", "Al", "Al", "Al", "Al", "Pd"], "cell": [[8.470856, 0.0, 0.0], [0.0, 8.470856, 0.0], [0.0, -1.976533, 22.169873]], "positions": [[0.707713, 6.195446, 17.326836], [2.114006, 0.134411, 16.921806], [0.812101, 2.013501, 18.56568], [2.208806, 4.447971, 19.014272], [0.851072, -1.539767, 19.868405], [2.249588, 0.723331, 20.529633], [0.828995, 3.083008, 21.088767], [2.262996, 5.453212, 21.703165], [0.834878, 1.348726, 0.393609], [2.262793, 3.64014, 1.001931], [0.824577, 5.987645, 1.421172], [2.348931, 8.444596, 2.158733], [0.775502, 2.345737, 3.231919], [2.224714, 4.644409, 3.552866], [0.468807, 6.057545, 5.810427], [2.125151, 0.476648, 4.84268], [0.65233, 2.502182, 15.99799], [2.082844, 4.805582, 15.416007], [0.66329, -1.263939, 14.777347], [2.066661, 1.034129, 14.123693], [0.651175, 3.397869, 13.403217], [2.057088, 5.756844, 12.800242], [0.638764, -0.372679, 12.116235], [2.048039, 1.966548, 11.461648], [0.627296, 4.326638, 10.825558], [2.040235, 6.679094, 10.1346], [0.61678, 0.569764, 9.470552], [2.037854, 2.91055, 8.831816], [0.616082, 5.209843, 8.248533], [2.022023, 7.636607, 7.506687], [0.603759, 1.517273, 6.834957], [2.01171, 3.755229, 6.120184], [3.530435, 6.191728, 17.314912], [4.934596, 0.136524, 16.926134], [3.634806, 2.033634, 18.580082], [5.034637, 4.456409, 19.026502], [3.679097, -1.533655, 19.842717], [5.078311, 0.734815, 20.51758], [3.660995, 3.094435, 21.14757], [5.075283, 5.450159, 21.701232], [3.701122, 1.342733, 0.347462], [5.084778, 3.624346, 1.015848], [3.661831, 6.042454, 1.574217], [5.119913, 8.327377, 2.233173], [3.67213, 2.237651, 3.214797], [5.015548, 4.70562, 3.561207], [3.331163, 6.338799, 5.367543], [4.905735, 0.197925, 4.860396], [3.476676, 2.500487, 15.998617], [4.906564, 4.805223, 15.407576], [3.488039, -1.265244, 14.776346], [4.888427, 1.03434, 14.122376], [3.473768, 3.404579, 13.389009], [4.88033, 5.758648, 12.790271], [3.461464, -0.372338, 12.118828], [4.868524, 1.975973, 11.457761], [3.450983, 4.346758, 10.775575], [4.856613, 6.671828, 10.120179], [3.445307, 0.564673, 9.471008], [4.860113, 2.932926, 8.826425], [3.42201, 5.265541, 8.074454], [4.829412, 7.612336, 7.493566], [3.476067, 1.532477, 6.868055], [4.806712, 3.807719, 6.102703], [6.352064, 6.195333, 17.319757], [7.757968, 0.135201, 16.923394], [6.464011, 2.031102, 18.574913], [7.856889, 4.449626, 19.014712], [6.503878, -1.532897, 19.852264], [7.894733, 0.726141, 20.535432], [6.475605, 3.094394, 21.138411], [7.89135, 5.451444, 21.711301], [6.485583, 1.330187, 0.384369], [7.872929, 3.639183, 1.038033], [6.45378, 6.027135, 1.548954], [7.901556, 8.357747, 2.212774], [6.464833, 2.21253, 3.400234], [7.831166, 4.8001, 3.581547], [6.175115, 6.243301, 5.476262], [7.75541, 0.104408, 4.888045], [6.300034, 2.499127, 15.994332], [7.73107, 4.805753, 15.417101], [6.308573, -1.264765, 14.778923], [7.7133, 1.03351, 14.122553], [6.298483, 3.404166, 13.388103], [7.702095, 5.758629, 12.802618], [6.281017, -0.368922, 12.11871], [7.69133, 1.968519, 11.459421], [6.277445, 4.346117, 10.781258], [7.676053, 6.678184, 10.147646], [6.252613, 0.570024, 9.469352], [7.669516, 2.908574, 8.824305], [6.255104, 5.250027, 8.094996], [7.638264, 7.630101, 7.542412], [6.256124, 1.511183, 6.807458], [7.6094, 3.729014, 6.075716], [1.053903, 6.970468, 3.676591]]}}, {"cell": "clean Σ5(100) twist boundary", "dft_version": "0.2.0", "k_mesh": [6, 6, 3], "energy_eV": -54036.166328164334, "stress_GPa": [[-0.0822, -0.0, -0.0], [-0.0, -0.0822, -0.0], [-0.0, -0.0, 0.0607]], "total_site_moment_bohr_magnetons": 0.0, "start_made_by": "relaxation in the learned potential PET-OMat", "start_angstrom": {"symbols": ["Al", "Al", "Al", "Al", "Al", "Al", "Al", "Al", "Al", "Al", "Al", "Al", "Al", "Al", "Al", "Al", "Al", "Al", "Al", "Al", "Al", "Al", "Al", "Al", "Al", "Al", "Al", "Al", "Al", "Al", "Al", "Al", "Al", "Al", "Al", "Al", "Al", "Al", "Al", "Al", "Al", "Al", "Al", "Al", "Al", "Al", "Al", "Al", "Al", "Al", "Al", "Al", "Al", "Al", "Al", "Al", "Al", "Al", "Al", "Al", "Al", "Al", "Al", "Al", "Al", "Al", "Al", "Al", "Al", "Al", "Al", "Al", "Al", "Al", "Al", "Al", "Al", "Al", "Al", "Al", "Al", "Al", "Al", "Al", "Al", "Al", "Al", "Al", "Al", "Al", "Al", "Al", "Al", "Al", "Al", "Al", "Al", "Al", "Al", "Al"], "cell": [[8.470856, -2.823619, 0.0], [2.823619, 8.470856, 0.0], [0.0, 0.0, 20.58118]], "positions": [[8.517348, 2.844556, 16.66995], [2.781932, 2.82742, 16.66995], [2.834589, 5.615518, 16.66995], [8.473259, -2.81125, 16.311256], [8.464691, 0.056458, 16.66995], [9.920621, 4.264508, 18.564726], [4.254542, 4.212245, 18.564726], [7.044739, 1.459731, 18.564726], [1.37866, 1.407468, 18.564726], [9.885069, 1.424179, 18.669781], [8.473259, -2.81125, 0.010575], [8.441166, 0.01329, 0.010575], [8.47418, 2.868081, 0.010575], [2.8251, 2.803895, 0.010575], [2.858114, 5.658686, 0.010575], [1.37866, 1.407468, 2.037605], [9.885069, 1.424179, 1.93255], [9.920621, 4.264508, 2.037605], [4.254542, 4.212245, 2.037605], [7.044739, 1.459731, 2.037605], [2.781932, 2.82742, 3.932381], [2.834589, 5.615518, 3.932381], [5.64964, 2.835988, 4.291075], [8.464691, 0.056458, 3.932381], [8.517348, 2.844556, 3.932381], [3.141691, 6.536823, 14.222971], [8.15759, -0.864847, 14.222971], [7.596043, 3.151658, 14.222971], [9.885069, 1.424179, 14.581665], [3.703238, 2.520319, 14.222971], [7.943236, 1.160232, 12.328196], [1.678159, 2.305965, 12.328196], [9.621122, 3.366012, 12.328196], [3.356045, 4.511744, 12.328196], [5.64964, 2.835988, 12.22314], [9.885069, 1.424179, 10.301166], [3.654588, 2.527399, 10.301166], [3.13461, 6.488174, 10.301166], [8.16467, -0.816198, 10.301166], [7.644692, 3.144577, 10.301166], [3.356045, 4.511744, 8.274135], [8.473259, -2.81125, 8.379191], [7.943236, 1.160232, 8.274135], [1.678159, 2.305965, 8.274135], [9.621122, 3.366012, 8.274135], [8.15759, -0.864847, 6.37936], [7.596043, 3.151658, 6.37936], [9.885069, 1.424179, 6.020666], [3.703238, 2.520319, 6.37936], [3.141691, 6.536823, 6.37936], [2.870111, 0.020937, 16.66995], [8.42917, 5.651039, 16.66995], [5.658208, -0.03172, 16.66995], [5.64964, 2.835988, 16.311256], [5.641073, 5.703696, 16.66995], [4.273384, 1.44089, 18.564726], [7.078161, -1.434993, 18.564726], [4.22112, 7.106969, 18.564726], [7.025897, 4.231086, 18.564726], [4.237831, -1.39944, 18.669781], [5.64964, 2.835988, 0.010575], [5.617548, 5.660528, 0.010575], [2.826943, 0.044462, 0.010575], [8.472338, 5.627514, 0.010575], [5.681733, 0.011448, 0.010575], [7.025897, 4.231086, 2.037605], [4.237831, -1.39944, 1.93255], [4.273384, 1.44089, 2.037605], [7.078161, -1.434993, 2.037605], [4.22112, 7.106969, 2.037605], [8.42917, 5.651039, 3.932381], [5.658208, -0.03172, 3.932381], [0.002403, 0.012369, 4.291075], [5.641073, 5.703696, 3.932381], [2.870111, 0.020937, 3.932381], [5.96531, 0.889586, 14.222971], [5.333971, 4.782391, 14.222971], [1.948805, 0.328039, 14.222971], [4.237831, -1.39944, 14.581665], [9.350475, 5.343937, 14.222971], [5.119617, 6.80747, 12.328196], [7.325396, 5.129583, 12.328196], [3.973885, 0.542393, 12.328196], [6.179664, -1.135494, 12.328196], [0.002403, 0.012369, 12.22314], [4.237831, -1.39944, 10.301166], [9.301826, 5.351018, 10.301166], [5.958229, 0.840936, 10.301166], [5.341052, 4.83104, 10.301166], [1.997455, 0.320958, 10.301166], [6.179664, -1.135494, 8.274135], [5.64964, 2.835988, 8.379191], [5.119617, 6.80747, 8.274135], [7.325396, 5.129583, 8.274135], [3.973885, 0.542393, 8.274135], [5.333971, 4.782391, 6.37936], [1.948805, 0.328039, 6.37936], [4.237831, -1.39944, 6.020666], [9.350475, 5.343937, 6.37936], [5.96531, 0.889586, 6.37936]]}, "relaxed_by_dft_angstrom": {"symbols": ["Al", "Al", "Al", "Al", "Al", "Al", "Al", "Al", "Al", "Al", "Al", "Al", "Al", "Al", "Al", "Al", "Al", "Al", "Al", "Al", "Al", "Al", "Al", "Al", "Al", "Al", "Al", "Al", "Al", "Al", "Al", "Al", "Al", "Al", "Al", "Al", "Al", "Al", "Al", "Al", "Al", "Al", "Al", "Al", "Al", "Al", "Al", "Al", "Al", "Al", "Al", "Al", "Al", "Al", "Al", "Al", "Al", "Al", "Al", "Al", "Al", "Al", "Al", "Al", "Al", "Al", "Al", "Al", "Al", "Al", "Al", "Al", "Al", "Al", "Al", "Al", "Al", "Al", "Al", "Al", "Al", "Al", "Al", "Al", "Al", "Al", "Al", "Al", "Al", "Al", "Al", "Al", "Al", "Al", "Al", "Al", "Al", "Al", "Al", "Al"], "cell": [[8.470856, -2.823619, 0.0], [2.823619, 8.470856, 0.0], [0.0, 0.0, 20.58118]], "positions": [[8.516892, 2.835387, 16.662314], [2.782389, 2.836589, 16.662314], [2.825421, 5.615974, 16.662314], [8.473259, -2.811249, 16.359196], [8.47386, 0.056002, 16.662314], [9.909725, 4.260943, 18.573908], [4.250977, 4.223141, 18.573908], [7.048304, 1.448835, 18.573908], [1.389556, 1.411033, 18.573908], [9.885068, 1.424179, 18.658242], [8.473259, -2.811249, 0.010576], [8.453695, 0.012795, 0.010576], [8.473685, 2.855552, 0.010576], [2.825596, 2.816424, 0.010576], [2.845586, 5.659181, 0.010576], [1.389556, 1.411033, 2.028423], [9.885068, 1.424179, 1.944089], [9.909725, 4.260943, 2.028423], [4.250977, 4.223141, 2.028423], [7.048304, 1.448835, 2.028423], [2.782389, 2.836589, 3.940017], [2.825421, 5.615974, 3.940017], [5.64964, 2.835988, 4.243135], [8.47386, 0.056002, 3.940017], [8.516892, 2.835387, 3.940017], [3.134082, 6.541959, 14.230607], [8.165199, -0.869983, 14.230607], [7.590907, 3.144048, 14.230607], [9.885068, 1.424179, 14.533725], [3.708374, 2.527928, 14.230607], [7.933846, 1.153654, 12.319013], [1.684737, 2.296575, 12.319013], [9.614544, 3.375401, 12.319013], [3.365435, 4.518322, 12.319013], [5.64964, 2.835988, 12.234679], [9.885068, 1.424179, 10.301166], [3.66171, 2.53772, 10.301166], [3.12429, 6.495295, 10.301166], [8.174991, -0.823319, 10.301166], [7.637571, 3.134256, 10.301166], [3.365435, 4.518322, 8.283318], [8.473259, -2.811249, 8.367652], [7.933846, 1.153654, 8.283318], [1.684737, 2.296575, 8.283318], [9.614544, 3.375401, 8.283318], [8.165199, -0.869983, 6.371724], [7.590907, 3.144048, 6.371724], [9.885068, 1.424179, 6.068606], [3.708374, 2.527928, 6.371724], [3.134082, 6.541959, 6.371724], [2.869654, 0.011768, 16.662314], [8.429627, 5.660208, 16.662314], [5.649039, -0.031263, 16.662314], [5.64964, 2.835988, 16.359196], [5.650242, 5.703239, 16.662314], [4.262487, 1.437325, 18.573908], [7.074596, -1.424096, 18.573908], [4.224685, 7.096072, 18.573908], [7.036793, 4.234651, 18.573908], [4.237831, -1.39944, 18.658242], [5.64964, 2.835988, 0.010576], [5.630077, 5.660033, 0.010576], [2.826447, 0.031933, 0.010576], [8.472833, 5.640043, 0.010576], [5.669204, 0.011943, 0.010576], [7.036793, 4.234651, 2.028423], [4.237831, -1.39944, 1.944089], [4.262487, 1.437325, 2.028423], [7.074596, -1.424096, 2.028423], [4.224685, 7.096072, 2.028423], [8.429627, 5.660208, 3.940017], [5.649039, -0.031263, 3.940017], [0.002403, 0.01237, 4.243135], [5.650242, 5.703239, 3.940017], [2.869654, 0.011768, 3.940017], [5.957701, 0.894722, 14.230607], [5.34158, 4.777254, 14.230607], [1.943669, 0.32043, 14.230607], [4.237831, -1.39944, 14.533725], [9.355611, 5.351546, 14.230607], [5.110227, 6.800892, 12.319013], [7.331974, 5.120194, 12.319013], [3.967307, 0.551783, 12.319013], [6.189053, -1.128916, 12.319013], [0.002403, 0.01237, 12.234679], [4.237831, -1.39944, 10.301166], [9.308947, 5.361338, 10.301166], [5.947909, 0.848057, 10.301166], [5.351372, 4.823919, 10.301166], [1.990334, 0.310638, 10.301166], [6.189053, -1.128916, 8.283318], [5.64964, 2.835988, 8.367652], [5.110227, 6.800892, 8.283318], [7.331974, 5.120194, 8.283318], [3.967307, 0.551783, 8.283318], [5.34158, 4.777254, 6.371724], [1.943669, 0.32043, 6.371724], [4.237831, -1.39944, 6.068606], [9.355611, 5.351546, 6.371724], [5.957701, 0.894722, 6.371724]]}}, {"cell": "Σ5(100) twist boundary with one Pd", "site": "in place of one Al, 0.4 Å from site 1, with like sites only 2.62 Å apart, 9 neighbours at 2.57–2.71 Å and the next at 3.43", "energy_from_the_grain_eV": -0.318, "k_mesh": [6, 6, 3], "energy_eV": -60483.390752310945, "stress_GPa": [[0.1933, 0.0156, -0.3322], [0.0156, 0.1529, 0.1536], [-0.3322, 0.1536, 0.3164]], "total_site_moment_bohr_magnetons": 0.0, "start_made_by": "relaxation in the learned potential PET-OMat", "start_angstrom": {"symbols": ["Al", "Al", "Al", "Al", "Al", "Al", "Al", "Al", "Al", "Al", "Al", "Al", "Al", "Al", "Al", "Al", "Al", "Al", "Al", "Al", "Al", "Al", "Al", "Al", "Al", "Al", "Al", "Al", "Al", "Al", "Al", "Al", "Al", "Al", "Al", "Al", "Al", "Al", "Al", "Al", "Al", "Al", "Al", "Al", "Al", "Al", "Pd", "Al", "Al", "Al", "Al", "Al", "Al", "Al", "Al", "Al", "Al", "Al", "Al", "Al", "Al", "Al", "Al", "Al", "Al", "Al", "Al", "Al", "Al", "Al", "Al", "Al", "Al", "Al", "Al", "Al", "Al", "Al", "Al", "Al", "Al", "Al", "Al", "Al", "Al", "Al", "Al", "Al", "Al", "Al", "Al", "Al", "Al", "Al", "Al", "Al", "Al", "Al", "Al", "Al"], "cell": [[8.470856, -2.823619, 0.0], [2.823619, 8.470856, 0.0], [0.0, 0.0, 20.58118]], "positions": [[8.419956, 2.888785, 16.685217], [2.69144, 2.888395, 16.657196], [2.686291, 5.678942, 16.699168], [8.441279, -2.764599, 16.38442], [8.335791, 0.116027, 16.615371], [9.776727, 4.331422, 18.601202], [4.124316, 4.292325, 18.578464], [6.923285, 1.513324, 18.589086], [1.258717, 1.485109, 18.570489], [9.741287, 1.472777, 18.661616], [8.323595, -2.745111, 0.023811], [8.304584, 0.084347, 0.022671], [8.318065, 2.92734, 0.031713], [2.662023, 2.904199, 0.031403], [2.673426, 5.724761, 0.023548], [1.22954, 1.499805, 2.038869], [9.676617, 1.508605, 2.015187], [9.702148, 4.323302, 2.064758], [4.056355, 4.323572, 2.032425], [6.910429, 1.550071, 2.061889], [2.581071, 2.898122, 3.977528], [2.586659, 5.702266, 3.941396], [5.408935, 2.919141, 4.056283], [8.267225, 0.129321, 4.010714], [8.250656, 2.968071, 4.208844], [3.276994, 6.476722, 14.274311], [8.305803, -0.93111, 14.204096], [7.681268, 3.086555, 14.200739], [9.950071, 1.421511, 14.515022], [3.789519, 2.471464, 14.271075], [8.066001, 1.079606, 12.314825], [1.821335, 2.230488, 12.292445], [9.760655, 3.328237, 12.343831], [3.496766, 4.457672, 12.33031], [5.752167, 2.752033, 12.245096], [10.047859, 1.377138, 10.305909], [3.796377, 2.475882, 10.284383], [3.311525, 6.414314, 10.300628], [8.323059, -0.931488, 10.294442], [7.7916, 3.064625, 10.364737], [3.598348, 4.441136, 8.201408], [8.58864, -2.913145, 8.321677], [8.098949, 1.032841, 8.350546], [1.866792, 2.258215, 8.269546], [9.855319, 3.307934, 8.327248], [8.334905, -0.980652, 6.384309], [7.848934, 3.051353, 6.733356], [9.910148, 1.452937, 6.133462], [3.844796, 2.45355, 6.288035], [3.398488, 6.431349, 6.30187], [2.777023, 0.065145, 16.688531], [8.34249, 5.710401, 16.653316], [5.514386, 0.03431, 16.700155], [5.614088, 2.883883, 16.381777], [5.514227, 5.762579, 16.619238], [4.132313, 1.5129, 18.602579], [6.951551, -1.356087, 18.577066], [4.097639, 7.15527, 18.585137], [6.910129, 4.308393, 18.570639], [4.102835, -1.353185, 18.661409], [5.513476, 2.917979, 0.023886], [5.476478, 5.720654, 0.021403], [2.66652, 0.099082, 0.00504], [8.32241, 5.713297, 0.023367], [5.517386, 0.082328, 0.02734], [6.879571, 4.321041, 2.08254], [4.049707, -1.348072, 1.948646], [4.079434, 1.513501, 1.987893], [6.922065, -1.337666, 2.029993], [4.042212, 7.165844, 2.027626], [8.282848, 5.78976, 3.939298], [5.454221, 0.073614, 3.901993], [-0.08353, 0.076774, 4.187024], [5.416533, 5.790266, 4.013719], [2.725845, 0.071093, 3.918785], [6.089436, 0.828128, 14.270506], [5.476862, 4.720244, 14.208091], [2.038018, 0.261459, 14.204371], [4.300306, -1.397512, 14.518789], [9.447028, 5.301366, 14.270619], [5.242749, 6.74144, 12.302972], [7.467407, 5.082885, 12.317669], [4.094987, 0.504202, 12.32123], [6.321524, -1.182735, 12.32552], [0.128423, -0.07542, 12.235588], [4.389893, -1.423772, 10.2965], [9.454064, 5.30465, 10.302666], [6.107057, 0.774635, 10.290506], [5.520389, 4.726818, 10.295044], [2.133478, 0.236568, 10.246281], [6.339328, -1.188346, 8.183187], [5.816014, 2.735239, 8.363528], [5.299984, 6.68658, 8.262922], [7.526008, 5.062541, 8.343972], [4.178741, 0.509823, 8.219734], [5.724793, 4.583076, 6.307148], [2.074628, 0.245194, 6.41955], [4.352269, -1.373413, 6.111721], [9.419604, 5.154578, 6.256041], [6.298665, 0.9997, 6.195747]]}, "relaxed_by_dft_angstrom": {"symbols": ["Al", "Al", "Al", "Al", "Al", "Al", "Al", "Al", "Al", "Al", "Al", "Al", "Al", "Al", "Al", "Al", "Al", "Al", "Al", "Al", "Al", "Al", "Al", "Al", "Al", "Al", "Al", "Al", "Al", "Al", "Al", "Al", "Al", "Al", "Al", "Al", "Al", "Al", "Al", "Al", "Al", "Al", "Al", "Al", "Al", "Al", "Pd", "Al", "Al", "Al", "Al", "Al", "Al", "Al", "Al", "Al", "Al", "Al", "Al", "Al", "Al", "Al", "Al", "Al", "Al", "Al", "Al", "Al", "Al", "Al", "Al", "Al", "Al", "Al", "Al", "Al", "Al", "Al", "Al", "Al", "Al", "Al", "Al", "Al", "Al", "Al", "Al", "Al", "Al", "Al", "Al", "Al", "Al", "Al", "Al", "Al", "Al", "Al", "Al", "Al"], "cell": [[8.470856, -2.823619, 0.0], [2.823619, 8.470856, 0.0], [0.0, 0.0, 20.58118]], "positions": [[8.409721, 2.885931, 16.697327], [2.687964, 2.881125, 16.652218], [2.689114, 5.673728, 16.688314], [8.406887, -2.76528, 16.388383], [8.331527, 0.120387, 16.622916], [9.778665, 4.32619, 18.594282], [4.122051, 4.286101, 18.573241], [6.915181, 1.509285, 18.591144], [1.255759, 1.483011, 18.572923], [9.746692, 1.471527, 18.659674], [8.327508, -2.743758, 0.023753], [8.308461, 0.0803, 0.020829], [8.326869, 2.925111, 0.025733], [2.676058, 2.893179, 0.023002], [2.686973, 5.719654, 0.024001], [1.239078, 1.494062, 2.037175], [9.704594, 1.497511, 1.990186], [9.73475, 4.324889, 2.056299], [4.084665, 4.303489, 2.041421], [6.912039, 1.532638, 2.050991], [2.621262, 2.890941, 3.966804], [2.626603, 5.683553, 3.93071], [5.477061, 2.91157, 4.142275], [8.288639, 0.123724, 3.99219], [8.309367, 2.944438, 4.127675], [3.280478, 6.489333, 14.270395], [8.302295, -0.92976, 14.214631], [7.693173, 3.090765, 14.211596], [9.963247, 1.408411, 14.518065], [3.797159, 2.474044, 14.265853], [8.073141, 1.0857, 12.321043], [1.820629, 2.23824, 12.297342], [9.756998, 3.332305, 12.34006], [3.495849, 4.461466, 12.333736], [5.762927, 2.758476, 12.251989], [10.032106, 1.377085, 10.301538], [3.794775, 2.485986, 10.289213], [3.292883, 6.419515, 10.297505], [8.311071, -0.914799, 10.294969], [7.783337, 3.068225, 10.358203], [3.550179, 4.453083, 8.216349], [8.585316, -2.910425, 8.33236], [8.083384, 1.066309, 8.320904], [1.831881, 2.255283, 8.272671], [9.797896, 3.305612, 8.302663], [8.311292, -0.978292, 6.376374], [7.813978, 3.055543, 6.651093], [9.911786, 1.434489, 6.101026], [3.815006, 2.472966, 6.312874], [3.371997, 6.456908, 6.313099], [2.763163, 0.064966, 16.693303], [8.33412, 5.701107, 16.647549], [5.512209, 0.029394, 16.69273], [5.587831, 2.884157, 16.385207], [5.513326, 5.767821, 16.62689], [4.132594, 1.507496, 18.597679], [6.94588, -1.361804, 18.572672], [4.091072, 7.150998, 18.588994], [6.907868, 4.30612, 18.574358], [4.104816, -1.353151, 18.660626], [5.51354, 2.911682, 0.025711], [5.481972, 5.718421, 0.020688], [2.67836, 0.097432, 0.011778], [8.331559, 5.706516, 0.021803], [5.525705, 0.074379, 0.021965], [6.889707, 4.313005, 2.072645], [4.075905, -1.346134, 1.947303], [4.106008, 1.513225, 2.003215], [6.931621, -1.348412, 2.03903], [4.061897, 7.161468, 2.027108], [8.302047, 5.774154, 3.9408], [5.479499, 0.071293, 3.91382], [-0.085422, 0.059225, 4.212277], [5.452177, 5.791542, 4.00809], [2.738562, 0.077962, 3.907226], [6.098486, 0.83757, 14.271056], [5.473117, 4.72117, 14.219028], [2.050101, 0.266636, 14.198732], [4.314572, -1.410067, 14.519174], [9.447224, 5.303636, 14.264414], [5.242424, 6.739419, 12.300464], [7.460224, 5.076436, 12.32154], [4.100954, 0.502541, 12.317726], [6.320884, -1.182792, 12.327662], [0.129431, -0.060605, 12.230845], [4.391216, -1.43663, 10.290385], [9.443352, 5.29751, 10.302808], [6.102508, 0.783614, 10.298432], [5.50651, 4.740813, 10.299789], [2.134567, 0.247701, 10.273718], [6.329203, -1.190403, 8.207569], [5.813336, 2.758619, 8.367239], [5.289595, 6.713304, 8.268551], [7.507629, 5.051062, 8.321476], [4.15913, 0.521241, 8.237273], [5.657001, 4.629961, 6.347217], [2.0749, 0.263458, 6.405119], [4.349178, -1.377161, 6.086278], [9.415653, 5.174017, 6.28494], [6.242764, 0.966833, 6.250957]]}}, {"cell": "Σ5(100) twist boundary with one Pd", "site": "in place of one Al, 0.1 Å from site 3, with like sites only 2.79 Å apart, 12 neighbours at 2.66–2.90 Å and the next at 4.00", "energy_from_the_grain_eV": -0.03, "k_mesh": [6, 6, 3], "energy_eV": -60483.10411918317, "stress_GPa": [[0.0799, -0.0249, 0.0454], [-0.0249, 0.0987, -0.0275], [0.0454, -0.0275, 0.2857]], "total_site_moment_bohr_magnetons": 0.0, "start_made_by": "relaxation in the learned potential PET-OMat", "start_angstrom": {"symbols": ["Al", "Al", "Al", "Al", "Al", "Al", "Al", "Al", "Al", "Al", "Al", "Al", "Al", "Al", "Al", "Al", "Al", "Al", "Al", "Al", "Al", "Al", "Al", "Al", "Al", "Al", "Al", "Al", "Al", "Al", "Al", "Al", "Al", "Al", "Al", "Al", "Al", "Al", "Al", "Al", "Al", "Al", "Pd", "Al", "Al", "Al", "Al", "Al", "Al", "Al", "Al", "Al", "Al", "Al", "Al", "Al", "Al", "Al", "Al", "Al", "Al", "Al", "Al", "Al", "Al", "Al", "Al", "Al", "Al", "Al", "Al", "Al", "Al", "Al", "Al", "Al", "Al", "Al", "Al", "Al", "Al", "Al", "Al", "Al", "Al", "Al", "Al", "Al", "Al", "Al", "Al", "Al", "Al", "Al", "Al", "Al", "Al", "Al", "Al", "Al"], "cell": [[8.470856, -2.823619, 0.0], [2.823619, 8.470856, 0.0], [0.0, 0.0, 20.58118]], "positions": [[8.531051, 2.836345, 16.659969], [2.795164, 2.83796, 16.670554], [2.845168, 5.615061, 16.660805], [8.477457, -2.811925, 16.36159], [8.493053, 0.054909, 16.668594], [9.928017, 4.257602, 18.579175], [4.268291, 4.221493, 18.582083], [7.066789, 1.447899, 18.580717], [1.407454, 1.40817, 18.582217], [9.903973, 1.425413, 18.666883], [8.493014, -2.81435, 0.020909], [8.477307, 0.010581, 0.022588], [8.49473, 2.851187, 0.02309], [2.845784, 2.812413, 0.022169], [2.867602, 5.657728, 0.021375], [1.417897, 1.404348, 2.042876], [9.910568, 1.421795, 1.961841], [9.930538, 4.255365, 2.041843], [4.273149, 4.217977, 2.038857], [7.07141, 1.445095, 2.044199], [2.805246, 2.82817, 3.96521], [2.851965, 5.607614, 3.956413], [5.65666, 2.823307, 4.264843], [8.503987, 0.045885, 3.941142], [8.533841, 2.833367, 3.955907], [3.108128, 6.557797, 14.226525], [8.150158, -0.859229, 14.23173], [7.57388, 3.148508, 14.231682], [9.877863, 1.427619, 14.527298], [3.693171, 2.535527, 14.228637], [7.912429, 1.160475, 12.315855], [1.661465, 2.307729, 12.307492], [9.584735, 3.3832, 12.307662], [3.344063, 4.530314, 12.321969], [5.632841, 2.841016, 12.226387], [9.843173, 1.433909, 10.288734], [3.638346, 2.556029, 10.291591], [3.092006, 6.505861, 10.297556], [8.14981, -0.783684, 10.270822], [7.618461, 3.11286, 10.284759], [3.380004, 4.54026, 8.301717], [8.45883, -2.795348, 8.375509], [7.943845, 1.191587, 8.096063], [1.63214, 2.355687, 8.273342], [9.579771, 3.346494, 8.278691], [8.129808, -0.858027, 6.363197], [7.5703, 3.167749, 6.363393], [9.850608, 1.433144, 6.08885], [3.698822, 2.547163, 6.411183], [3.110109, 6.544716, 6.390622], [2.884472, 0.012065, 16.662726], [8.443664, 5.661159, 16.674109], [5.668605, -0.032293, 16.663697], [5.652012, 2.830965, 16.35918], [5.670776, 5.699538, 16.673393], [4.280827, 1.435539, 18.578753], [7.092754, -1.424349, 18.582873], [4.242728, 7.09407, 18.579353], [7.05508, 4.230402, 18.583952], [4.257595, -1.397002, 18.666724], [5.667787, 2.830702, 0.023482], [5.65282, 5.657925, 0.020601], [2.848438, 0.029292, 0.019146], [8.49246, 5.636567, 0.02045], [5.691147, 0.010164, 0.023262], [7.059527, 4.229796, 2.04176], [4.261232, -1.398335, 1.959087], [4.287827, 1.429831, 2.052923], [7.097138, -1.428343, 2.041051], [4.249637, 7.093355, 2.040066], [8.449415, 5.663507, 3.952865], [5.689131, -0.035113, 3.974496], [0.011395, -0.011059, 4.24732], [5.67357, 5.69716, 3.94841], [2.893116, 0.004966, 3.969292], [5.937435, 0.897269, 14.225324], [5.317493, 4.78707, 14.239885], [1.932067, 0.330436, 14.235849], [4.233232, -1.404409, 14.534635], [9.34136, 5.359427, 14.232297], [5.085553, 6.813468, 12.32111], [7.310568, 5.126697, 12.326666], [3.947752, 0.558819, 12.318709], [6.179352, -1.12299, 12.307272], [-0.020498, 0.027017, 12.225737], [4.218163, -1.396649, 10.310562], [9.282747, 5.356526, 10.289917], [5.935037, 0.854018, 10.297337], [5.335774, 4.825259, 10.307656], [1.964575, 0.342421, 10.295766], [6.182207, -1.106321, 8.300122], [5.667385, 2.823549, 8.379699], [5.094933, 6.815186, 8.286864], [7.310156, 5.131542, 8.294362], [3.939401, 0.558892, 8.302274], [5.338316, 4.7754, 6.380041], [1.916743, 0.349661, 6.385658], [4.248465, -1.393187, 6.089432], [9.345656, 5.362474, 6.397316], [5.928331, 0.903701, 6.404302]]}, "relaxed_by_dft_angstrom": {"symbols": ["Al", "Al", "Al", "Al", "Al", "Al", "Al", "Al", "Al", "Al", "Al", "Al", "Al", "Al", "Al", "Al", "Al", "Al", "Al", "Al", "Al", "Al", "Al", "Al", "Al", "Al", "Al", "Al", "Al", "Al", "Al", "Al", "Al", "Al", "Al", "Al", "Al", "Al", "Al", "Al", "Al", "Al", "Pd", "Al", "Al", "Al", "Al", "Al", "Al", "Al", "Al", "Al", "Al", "Al", "Al", "Al", "Al", "Al", "Al", "Al", "Al", "Al", "Al", "Al", "Al", "Al", "Al", "Al", "Al", "Al", "Al", "Al", "Al", "Al", "Al", "Al", "Al", "Al", "Al", "Al", "Al", "Al", "Al", "Al", "Al", "Al", "Al", "Al", "Al", "Al", "Al", "Al", "Al", "Al", "Al", "Al", "Al", "Al", "Al", "Al"], "cell": [[8.470856, -2.823619, 0.0], [2.823619, 8.470856, 0.0], [0.0, 0.0, 20.58118]], "positions": [[8.53206, 2.834263, 16.659231], [2.796393, 2.836466, 16.66783], [2.843493, 5.614546, 16.661528], [8.480489, -2.814057, 16.365359], [8.493062, 0.055342, 16.667376], [9.927697, 4.25787, 18.580407], [4.270712, 4.219265, 18.57877], [7.068409, 1.447701, 18.578486], [1.406402, 1.406373, 18.578178], [9.903191, 1.425001, 18.664047], [8.49169, -2.81831, 0.018631], [8.474319, 0.00778, 0.016343], [8.492828, 2.85065, 0.022286], [2.845237, 2.811876, 0.018114], [2.865975, 5.655006, 0.019779], [1.413163, 1.404572, 2.039045], [9.903237, 1.420971, 1.954457], [9.928935, 4.254283, 2.04218], [4.278345, 4.218408, 2.025564], [7.070997, 1.441616, 2.042289], [2.819798, 2.829166, 3.939601], [2.857177, 5.603863, 3.939528], [5.678369, 2.828944, 4.259777], [8.508632, 0.048329, 3.947391], [8.539177, 2.829403, 3.965026], [3.107304, 6.555536, 14.225066], [8.149973, -0.864528, 14.235654], [7.569611, 3.154503, 14.234805], [9.87295, 1.428954, 14.530989], [3.693099, 2.535161, 14.226119], [7.91545, 1.161704, 12.331757], [1.661457, 2.308644, 12.313495], [9.587565, 3.37644, 12.311212], [3.347676, 4.523344, 12.315738], [5.641897, 2.836054, 12.223995], [9.842966, 1.424844, 10.289533], [3.644265, 2.545759, 10.295668], [3.098964, 6.4924, 10.312809], [8.155129, -0.801514, 10.28562], [7.628045, 3.130649, 10.283422], [3.370821, 4.534378, 8.295649], [8.456327, -2.822053, 8.373858], [7.878218, 1.179367, 8.192944], [1.629593, 2.342653, 8.282858], [9.583711, 3.341578, 8.283361], [8.134759, -0.835659, 6.38467], [7.584575, 3.147751, 6.39247], [9.857961, 1.42639, 6.083358], [3.685275, 2.552205, 6.394606], [3.103876, 6.534183, 6.376358], [2.884749, 0.012417, 16.664858], [8.445423, 5.660788, 16.670768], [5.67025, -0.033266, 16.666832], [5.656491, 2.832097, 16.362568], [5.671082, 5.697477, 16.669314], [4.279743, 1.434371, 18.580356], [7.0943, -1.42488, 18.581486], [4.242669, 7.092025, 18.576806], [7.056196, 4.229897, 18.580368], [4.259187, -1.399681, 18.664549], [5.671675, 2.831261, 0.019291], [5.65336, 5.658491, 0.018108], [2.847488, 0.030473, 0.017494], [8.492246, 5.637539, 0.023391], [5.692398, 0.01041, 0.021561], [7.061713, 4.224213, 2.042247], [4.261578, -1.402527, 1.956657], [4.289346, 1.429131, 2.046422], [7.098795, -1.428397, 2.04271], [4.24357, 7.093625, 2.036741], [8.447317, 5.66292, 3.950576], [5.684018, -0.033845, 3.97173], [0.006218, -0.001765, 4.247824], [5.674034, 5.693903, 3.941037], [2.885564, 0.004378, 3.956328], [5.935425, 0.897277, 14.22943], [5.313445, 4.78209, 14.236202], [1.937056, 0.332081, 14.236728], [4.229823, -1.401772, 14.536389], [9.339094, 5.358446, 14.227258], [5.09566, 6.810129, 12.330868], [7.316874, 5.128271, 12.322331], [3.953048, 0.561685, 12.317079], [6.180182, -1.112665, 12.307097], [-0.018192, 0.020115, 12.236167], [4.2316, -1.373573, 10.307414], [9.290893, 5.367827, 10.295551], [5.960285, 0.868979, 10.276339], [5.347306, 4.834687, 10.311735], [1.961547, 0.327947, 10.311904], [6.178408, -1.101155, 8.292264], [5.642985, 2.856809, 8.374945], [5.088588, 6.816508, 8.287647], [7.316705, 5.157823, 8.288975], [3.918074, 0.567273, 8.289579], [5.339751, 4.782476, 6.375319], [1.902789, 0.355414, 6.372478], [4.233479, -1.382397, 6.081181], [9.34462, 5.36386, 6.395574], [5.930127, 0.913292, 6.407167]]}}, {"cell": "Σ5(100) twist boundary with one Pd", "site": "in place of one Al, 0.0 Å from site 5, 12 neighbours at 2.80 Å and the next at 4.00", "energy_from_the_grain_eV": 0.137, "k_mesh": [6, 6, 3], "energy_eV": -60482.93616951675, "stress_GPa": [[0.0623, -0.0, -0.0], [-0.0, 0.0623, -0.0], [-0.0, -0.0, 0.3204]], "total_site_moment_bohr_magnetons": 0.0, "start_made_by": "relaxation in the learned potential PET-OMat", "start_angstrom": {"symbols": ["Al", "Al", "Al", "Al", "Al", "Al", "Al", "Al", "Al", "Al", "Pd", "Al", "Al", "Al", "Al", "Al", "Al", "Al", "Al", "Al", "Al", "Al", "Al", "Al", "Al", "Al", "Al", "Al", "Al", "Al", "Al", "Al", "Al", "Al", "Al", "Al", "Al", "Al", "Al", "Al", "Al", "Al", "Al", "Al", "Al", "Al", "Al", "Al", "Al", "Al", "Al", "Al", "Al", "Al", "Al", "Al", "Al", "Al", "Al", "Al", "Al", "Al", "Al", "Al", "Al", "Al", "Al", "Al", "Al", "Al", "Al", "Al", "Al", "Al", "Al", "Al", "Al", "Al", "Al", "Al", "Al", "Al", "Al", "Al", "Al", "Al", "Al", "Al", "Al", "Al", "Al", "Al", "Al", "Al", "Al", "Al", "Al", "Al", "Al", "Al"], "cell": [[8.470856, -2.823619, 0.0], [2.823619, 8.470856, 0.0], [0.0, 0.0, 20.58118]], "positions": [[8.517089, 2.836012, 16.671732], [2.783627, 2.842901, 16.671732], [2.81941, 5.63205, 16.690236], [8.473976, -2.807781, 16.383709], [8.481306, 0.046862, 16.690236], [9.91413, 4.272792, 18.60446], [4.247537, 4.233525, 18.583557], [7.053179, 1.445389, 18.583557], [1.386585, 1.40612, 18.60446], [9.885785, 1.427647, 18.685093], [8.473976, -2.807781, 0.015319], [8.458141, -0.002773, 0.015319], [8.461959, 2.863062, 0.015319], [2.838755, 2.81585, 0.015319], [2.842575, 5.681687, 0.015319], [1.386585, 1.40612, 2.007355], [9.885785, 1.427647, 1.926722], [9.91413, 4.272792, 2.007355], [4.247537, 4.233525, 2.028259], [7.053179, 1.445389, 2.028259], [2.783627, 2.842901, 3.940084], [2.81941, 5.63205, 3.921579], [5.650357, 2.839457, 4.249496], [8.481306, 0.046862, 3.921579], [8.517089, 2.836012, 3.940084], [3.143365, 6.54515, 14.252088], [8.157351, -0.866237, 14.252088], [7.591848, 3.13829, 14.234616], [9.885785, 1.427647, 14.540896], [3.708867, 2.540623, 14.234616], [7.933174, 1.15282, 12.324895], [1.681544, 2.300039, 12.329654], [9.619171, 3.378874, 12.329654], [3.367541, 4.526093, 12.324895], [5.650357, 2.839457, 12.236503], [9.885785, 1.427647, 10.305909], [3.659292, 2.542295, 10.305909], [3.125061, 6.503212, 10.305909], [8.175654, -0.824298, 10.305909], [7.641423, 3.136618, 10.305909], [3.367541, 4.526093, 8.28692], [8.473976, -2.807781, 8.358161], [7.933174, 1.15282, 8.28692], [1.681544, 2.300039, 8.282161], [9.619171, 3.378874, 8.282161], [8.157351, -0.866237, 6.359727], [7.591848, 3.13829, 6.3772], [9.885785, 1.427647, 6.070919], [3.708867, 2.540623, 6.3772], [3.143365, 6.54515, 6.359727], [2.857763, 0.008509, 16.690236], [8.442952, 5.670405, 16.690236], [5.646912, -0.027274, 16.671732], [5.650357, 2.839457, 16.362319], [5.653803, 5.706187, 16.671732], [4.25629, 1.436636, 18.583557], [7.083694, -1.424316, 18.60446], [4.217021, 7.10323, 18.60446], [7.044424, 4.242278, 18.583557], [4.238548, -1.395971, 18.685093], [5.650357, 2.839457, 0.015319], [5.626752, 5.65106, 0.015319], [2.808128, 0.031673, 0.015319], [8.492587, 5.647241, 0.015319], [5.673963, 0.027854, 0.015319], [7.044424, 4.242278, 2.028259], [4.238548, -1.395971, 1.926722], [4.25629, 1.436636, 2.028259], [7.083694, -1.424316, 2.007355], [4.217021, 7.10323, 2.007355], [8.442952, 5.670405, 3.921579], [5.646912, -0.027274, 3.940084], [0.00312, 0.015838, 4.228107], [5.653803, 5.706187, 3.940084], [2.857763, 0.008509, 3.921579], [5.949191, 0.897966, 14.234616], [5.351524, 4.780947, 14.234616], [1.944664, 0.332465, 14.252088], [4.238548, -1.395971, 14.540896], [9.35605, 5.346449, 14.252088], [5.110939, 6.80827, 12.329654], [7.336994, 5.122273, 12.324895], [3.963721, 0.556642, 12.324895], [6.189775, -1.129356, 12.329654], [0.00312, 0.015838, 12.253654], [4.238548, -1.395971, 10.305909], [9.314111, 5.364752, 10.305909], [5.94752, 0.84839, 10.305909], [5.353195, 4.830523, 10.305909], [1.986603, 0.314161, 10.305909], [6.189775, -1.129356, 8.282161], [5.650357, 2.839457, 8.375313], [5.110939, 6.80827, 8.282161], [7.336994, 5.122273, 8.28692], [3.963721, 0.556642, 8.28692], [5.351524, 4.780947, 6.3772], [1.944664, 0.332465, 6.359727], [4.238548, -1.395971, 6.070919], [9.35605, 5.346449, 6.359727], [5.949191, 0.897966, 6.3772]]}, "relaxed_by_dft_angstrom": {"symbols": ["Al", "Al", "Al", "Al", "Al", "Al", "Al", "Al", "Al", "Al", "Pd", "Al", "Al", "Al", "Al", "Al", "Al", "Al", "Al", "Al", "Al", "Al", "Al", "Al", "Al", "Al", "Al", "Al", "Al", "Al", "Al", "Al", "Al", "Al", "Al", "Al", "Al", "Al", "Al", "Al", "Al", "Al", "Al", "Al", "Al", "Al", "Al", "Al", "Al", "Al", "Al", "Al", "Al", "Al", "Al", "Al", "Al", "Al", "Al", "Al", "Al", "Al", "Al", "Al", "Al", "Al", "Al", "Al", "Al", "Al", "Al", "Al", "Al", "Al", "Al", "Al", "Al", "Al", "Al", "Al", "Al", "Al", "Al", "Al", "Al", "Al", "Al", "Al", "Al", "Al", "Al", "Al", "Al", "Al", "Al", "Al", "Al", "Al", "Al", "Al"], "cell": [[8.470856, -2.823619, 0.0], [2.823619, 8.470856, 0.0], [0.0, 0.0, 20.58118]], "positions": [[8.520767, 2.82929, 16.673499], [2.779948, 2.849624, 16.673499], [2.823778, 5.638897, 16.686313], [8.473976, -2.807781, 16.358757], [8.476937, 0.040016, 16.686313], [9.918819, 4.271369, 18.602048], [4.255241, 4.237802, 18.578415], [7.045474, 1.441111, 18.578415], [1.381896, 1.407545, 18.602048], [9.885785, 1.427647, 18.681959], [8.473976, -2.807781, 0.015318], [8.446651, -0.009579, 0.015318], [8.457747, 2.843822, 0.015318], [2.842968, 2.835092, 0.015318], [2.854064, 5.688492, 0.015318], [1.381896, 1.407545, 2.009767], [9.885785, 1.427647, 1.929856], [9.918819, 4.271369, 2.009767], [4.255241, 4.237802, 2.033401], [7.045474, 1.441111, 2.033401], [2.779948, 2.849624, 3.938317], [2.823778, 5.638897, 3.925503], [5.650357, 2.839457, 4.248705], [8.476937, 0.040016, 3.925503], [8.520767, 2.82929, 3.938317], [3.14219, 6.544834, 14.244762], [8.158525, -0.865921, 14.244762], [7.591778, 3.139408, 14.24006], [9.885785, 1.427647, 14.543253], [3.708937, 2.539505, 14.24006], [7.93392, 1.155958, 12.326741], [1.684041, 2.301544, 12.329927], [9.616674, 3.37737, 12.329927], [3.366795, 4.522956, 12.326741], [5.650357, 2.839457, 12.239807], [9.885785, 1.427647, 10.305908], [3.660651, 2.542966, 10.305908], [3.124238, 6.499183, 10.305908], [8.176477, -0.82027, 10.305908], [7.640064, 3.135948, 10.305908], [3.366795, 4.522956, 8.285075], [8.473976, -2.807781, 8.364262], [7.93392, 1.155958, 8.285075], [1.684041, 2.301544, 8.281889], [9.616674, 3.37737, 8.281889], [8.158525, -0.865921, 6.367054], [7.591778, 3.139408, 6.371756], [9.885785, 1.427647, 6.068563], [3.708937, 2.539505, 6.371756], [3.14219, 6.544834, 6.367054], [2.850917, 0.012877, 16.686313], [8.449798, 5.666036, 16.686313], [5.64019, -0.030953, 16.673499], [5.650357, 2.839457, 16.363111], [5.660524, 5.709866, 16.673499], [4.252012, 1.44434, 18.578415], [7.082269, -1.429005, 18.602048], [4.218445, 7.107918, 18.602048], [7.048703, 4.234573, 18.578415], [4.238548, -1.395971, 18.681959], [5.650357, 2.839457, 0.015318], [5.645992, 5.646846, 0.015318], [2.801322, 0.043164, 0.015318], [8.499393, 5.63575, 0.015318], [5.654723, 0.032068, 0.015318], [7.048703, 4.234573, 2.033401], [4.238548, -1.395971, 1.929856], [4.252012, 1.44434, 2.033401], [7.082269, -1.429005, 2.009767], [4.218445, 7.107918, 2.009767], [8.449798, 5.666036, 3.925503], [5.64019, -0.030953, 3.938317], [0.00312, 0.015838, 4.253059], [5.660524, 5.709866, 3.938317], [2.850917, 0.012877, 3.925503], [5.950309, 0.898036, 14.24006], [5.350406, 4.780877, 14.24006], [1.94498, 0.331289, 14.244762], [4.238548, -1.395971, 14.543253], [9.355735, 5.347624, 14.244762], [5.112444, 6.805773, 12.329927], [7.333856, 5.12302, 12.326741], [3.966859, 0.555894, 12.326741], [6.188271, -1.12686, 12.329927], [0.00312, 0.015838, 12.247554], [4.238548, -1.395971, 10.305908], [9.310084, 5.365576, 10.305908], [5.946848, 0.84975, 10.305908], [5.353867, 4.829163, 10.305908], [1.990631, 0.313338, 10.305908], [6.188271, -1.12686, 8.281889], [5.650357, 2.839457, 8.372009], [5.112444, 6.805773, 8.281889], [7.333856, 5.12302, 8.285075], [3.966859, 0.555894, 8.285075], [5.350406, 4.780877, 6.371756], [1.94498, 0.331289, 6.367054], [4.238548, -1.395971, 6.068563], [9.355735, 5.347624, 6.367054], [5.950309, 0.898036, 6.371756]]}}, {"cell": "Σ5(100) twist boundary with one Pd", "site": "interstitial, with like sites only 2.76 Å apart, 9 neighbours at 2.41–2.76 Å and the next at 3.46", "energy_from_the_grain_eV": 0.369, "k_mesh": [6, 6, 3], "energy_eV": -61023.073259556964, "stress_GPa": [[-0.8915, -0.0334, 0.4752], [-0.0334, -0.8851, -0.2083], [0.4752, -0.2083, -0.9045]], "total_site_moment_bohr_magnetons": 0.0, "start_made_by": "relaxation in the learned potential PET-OMat", "start_angstrom": {"symbols": ["Al", "Al", "Al", "Al", "Al", "Al", "Al", "Al", "Al", "Al", "Al", "Al", "Al", "Al", "Al", "Al", "Al", "Al", "Al", "Al", "Al", "Al", "Al", "Al", "Al", "Al", "Al", "Al", "Al", "Al", "Al", "Al", "Al", "Al", "Al", "Al", "Al", "Al", "Al", "Al", "Al", "Al", "Al", "Al", "Al", "Al", "Al", "Al", "Al", "Al", "Al", "Al", "Al", "Al", "Al", "Al", "Al", "Al", "Al", "Al", "Al", "Al", "Al", "Al", "Al", "Al", "Al", "Al", "Al", "Al", "Al", "Al", "Al", "Al", "Al", "Al", "Al", "Al", "Al", "Al", "Al", "Al", "Al", "Al", "Al", "Al", "Al", "Al", "Al", "Al", "Al", "Al", "Al", "Al", "Al", "Al", "Al", "Al", "Al", "Al", "Pd"], "cell": [[8.470856, -2.823619, 0.0], [2.823619, 8.470856, 0.0], [0.0, 0.0, 20.58118]], "positions": [[8.418236, 2.942148, 16.658157], [2.662164, 2.913481, 16.644114], [2.677743, 5.723359, 16.69986], [8.497498, -2.764567, 16.371576], [8.32704, 0.16776, 16.615845], [9.812974, 4.363729, 18.621415], [4.123237, 4.313925, 18.581638], [6.958062, 1.527656, 18.620095], [1.240708, 1.509269, 18.55189], [9.765346, 1.511025, 18.667123], [8.391247, -2.731013, 0.034795], [8.354584, 0.092952, 0.038281], [8.372658, 2.937964, 0.037017], [2.699634, 2.908797, 0.041583], [2.737036, 5.732075, 0.024588], [1.298288, 1.489499, 2.056939], [9.783386, 1.487894, 1.961924], [9.825811, 4.338824, 2.024006], [4.163588, 4.296592, 2.041404], [6.964901, 1.519792, 2.041153], [2.718131, 2.900602, 3.947715], [2.727606, 5.677928, 3.913882], [5.632203, 2.876855, 4.2202], [8.371978, 0.124777, 3.984158], [8.457376, 2.903385, 3.929777], [3.36219, 6.4677, 14.269674], [8.688318, -0.727086, 14.086963], [7.590386, 2.976573, 14.168867], [9.985898, 1.576966, 14.530143], [3.699032, 2.506101, 14.238054], [8.027534, 1.096659, 12.205169], [1.903847, 2.206992, 12.114199], [9.730102, 3.283164, 12.245464], [3.476528, 4.465182, 12.288256], [5.71964, 2.777646, 12.159762], [9.991992, 1.36243, 10.230731], [3.794363, 2.468749, 10.199638], [3.217497, 6.422705, 10.268776], [8.268583, -0.921665, 10.280839], [7.732152, 3.07548, 10.250991], [3.453133, 4.455605, 8.233619], [8.540115, -2.892983, 8.341526], [8.021368, 1.086154, 8.266113], [1.768526, 2.234147, 8.252219], [9.704589, 3.328228, 8.2547], [8.249152, -0.93402, 6.374962], [7.652306, 3.083239, 6.381698], [9.925848, 1.416686, 6.072764], [3.769556, 2.455274, 6.318008], [3.22974, 6.481335, 6.334601], [2.765764, 0.086457, 16.685223], [8.256747, 5.697115, 16.805551], [5.44453, 0.180484, 16.83605], [5.584099, 2.907343, 16.375775], [5.485685, 5.756672, 16.615985], [4.083238, 1.567081, 18.664609], [6.954976, -1.325782, 18.642273], [4.137653, 7.173872, 18.605348], [6.884954, 4.284503, 18.61866], [4.106423, -1.326529, 18.706613], [5.54647, 2.911677, 0.045099], [5.516318, 5.72636, 0.031508], [2.708653, 0.116805, 0.041589], [8.361031, 5.714247, 0.04513], [5.555189, 0.091839, 0.048046], [6.944799, 4.311274, 2.054326], [4.130156, -1.3429, 1.960127], [4.170883, 1.51616, 2.032333], [6.990607, -1.349667, 2.039532], [4.139169, 7.163293, 2.038268], [8.368224, 5.721396, 3.946642], [5.547827, 0.028051, 3.912376], [-0.017897, 0.053803, 4.222212], [5.54819, 5.76988, 3.983474], [2.806779, 0.077037, 3.933626], [5.928274, 0.946062, 14.227884], [5.463721, 4.67021, 14.18761], [2.081214, 0.248434, 14.161182], [4.114426, -1.484442, 14.511459], [9.438423, 4.863004, 14.37943], [5.221762, 6.720961, 12.250191], [7.460267, 5.030433, 12.295608], [4.09075, 0.484857, 12.255098], [6.344325, -1.24111, 12.460075], [0.10724, -0.088718, 12.244686], [4.358659, -1.462645, 10.292611], [9.40762, 5.302746, 10.302989], [6.05367, 0.754315, 10.273136], [5.457445, 4.761364, 10.25837], [2.085509, 0.216007, 10.237266], [6.27692, -1.195964, 8.264966], [5.74177, 2.753934, 8.324638], [5.202201, 6.729701, 8.268656], [7.427692, 5.065413, 8.270087], [4.059214, 0.48466, 8.240362], [5.43595, 4.712595, 6.373637], [1.99455, 0.253254, 6.384275], [4.278308, -1.410995, 6.072614], [9.413108, 5.288751, 6.326292], [6.056088, 0.826926, 6.332394], [6.592859, -1.27935, 15.185097]]}, "relaxed_by_dft_angstrom": {"symbols": ["Al", "Al", "Al", "Al", "Al", "Al", "Al", "Al", "Al", "Al", "Al", "Al", "Al", "Al", "Al", "Al", "Al", "Al", "Al", "Al", "Al", "Al", "Al", "Al", "Al", "Al", "Al", "Al", "Al", "Al", "Al", "Al", "Al", "Al", "Al", "Al", "Al", "Al", "Al", "Al", "Al", "Al", "Al", "Al", "Al", "Al", "Al", "Al", "Al", "Al", "Al", "Al", "Al", "Al", "Al", "Al", "Al", "Al", "Al", "Al", "Al", "Al", "Al", "Al", "Al", "Al", "Al", "Al", "Al", "Al", "Al", "Al", "Al", "Al", "Al", "Al", "Al", "Al", "Al", "Al", "Al", "Al", "Al", "Al", "Al", "Al", "Al", "Al", "Al", "Al", "Al", "Al", "Al", "Al", "Al", "Al", "Al", "Al", "Al", "Al", "Pd"], "cell": [[8.470856, -2.823619, 0.0], [2.823619, 8.470856, 0.0], [0.0, 0.0, 20.58118]], "positions": [[8.405149, 2.933476, 16.661678], [2.658982, 2.907102, 16.63651], [2.676022, 5.721127, 16.682154], [8.454515, -2.759915, 16.410373], [8.332845, 0.154791, 16.642801], [9.807724, 4.35508, 18.606095], [4.131548, 4.309536, 18.573644], [6.950467, 1.52482, 18.620569], [1.257345, 1.505606, 18.58145], [9.775938, 1.511533, 18.658627], [8.373396, -2.731063, 0.036278], [8.348237, 0.08936, 0.035942], [8.373877, 2.938298, 0.027831], [2.710483, 2.906141, 0.034782], [2.742831, 5.730411, 0.021365], [1.295598, 1.486, 2.048022], [9.79186, 1.487205, 1.959675], [9.822266, 4.336283, 2.029689], [4.162268, 4.292652, 2.043717], [6.959377, 1.517156, 2.039065], [2.715912, 2.889901, 3.952068], [2.735891, 5.678016, 3.919978], [5.609631, 2.878697, 4.233425], [8.380118, 0.12829, 3.971255], [8.452849, 2.901034, 3.924368], [3.384683, 6.466739, 14.259262], [8.667937, -0.766955, 14.10723], [7.611811, 3.007142, 14.162346], [9.991507, 1.548296, 14.51544], [3.71777, 2.495145, 14.225279], [8.036042, 1.091094, 12.236433], [1.875833, 2.225695, 12.152853], [9.730634, 3.286626, 12.248164], [3.472152, 4.463751, 12.277791], [5.721159, 2.776997, 12.172205], [9.983762, 1.357709, 10.241984], [3.784411, 2.473367, 10.227483], [3.216993, 6.430199, 10.267319], [8.268401, -0.908211, 10.277896], [7.731227, 3.071938, 10.268526], [3.454908, 4.462532, 8.244467], [8.549809, -2.877853, 8.338974], [8.018685, 1.0887, 8.261999], [1.769122, 2.238598, 8.253189], [9.700866, 3.326405, 8.254388], [8.246325, -0.926123, 6.362765], [7.656157, 3.089433, 6.379515], [9.929765, 1.398221, 6.070324], [3.768406, 2.46751, 6.335553], [3.226202, 6.494541, 6.343176], [2.746298, 0.091078, 16.698071], [8.238861, 5.679792, 16.78073], [5.448157, 0.175952, 16.82709], [5.559846, 2.920237, 16.376945], [5.472779, 5.781267, 16.610734], [4.102012, 1.561936, 18.6449], [6.95844, -1.344445, 18.626263], [4.126763, 7.166721, 18.611719], [6.890861, 4.288416, 18.613972], [4.113348, -1.329138, 18.700491], [5.540011, 2.915535, 0.037262], [5.521369, 5.728785, 0.030703], [2.718476, 0.116559, 0.032914], [8.367465, 5.71692, 0.045552], [5.559535, 0.091903, 0.04143], [6.94314, 4.307703, 2.047613], [4.140634, -1.338746, 1.959165], [4.173958, 1.515, 2.037773], [6.984789, -1.354975, 2.050338], [4.134065, 7.161041, 2.033705], [8.362241, 5.711393, 3.949878], [5.556016, 0.024906, 3.922254], [-0.038747, 0.057978, 4.22657], [5.557927, 5.7688, 3.969043], [2.802835, 0.072201, 3.923845], [5.950743, 0.946107, 14.213693], [5.456286, 4.673872, 14.193548], [2.100516, 0.246027, 14.157615], [4.133857, -1.495159, 14.492064], [9.472458, 4.857837, 14.379243], [5.224156, 6.718469, 12.241389], [7.451471, 5.033013, 12.301098], [4.084541, 0.483853, 12.253432], [6.330818, -1.238075, 12.437342], [0.112335, -0.083491, 12.238005], [4.36284, -1.467639, 10.287381], [9.407265, 5.29867, 10.292465], [6.055376, 0.759875, 10.279803], [5.457355, 4.765636, 10.266912], [2.08704, 0.231724, 10.256718], [6.280818, -1.194609, 8.255787], [5.738409, 2.766774, 8.336131], [5.206938, 6.738986, 8.26823], [7.428504, 5.067866, 8.262576], [4.06207, 0.483734, 8.249169], [5.430706, 4.72536, 6.370434], [2.00743, 0.26495, 6.379983], [4.286904, -1.423364, 6.063597], [9.416823, 5.290094, 6.327833], [6.052537, 0.842021, 6.340649], [6.577289, -1.27554, 15.187878]]}}], "run_times": ["r²SCAN equation of state in the DFT code (1 atoms): 5 s on 16 vCPUs (AMD EPYC).", "vibrations with the learned potential PET-OMat (108 atoms): 67 s on 16 vCPUs (Intel Xeon).", "search for sites, and vibrations, with the learned potential PET-OMat, 4 runs (88 to 108 atoms): 118 to 259 s each on 16 vCPUs (AMD EPYC, Intel Xeon).", "r²SCAN relaxation, 15 runs (88 to 108 atoms): 35 to 565 s each on 16 vCPUs (AMD EPYC, Intel Xeon).", "search for the boundary's structure with the learned potential PET-OMat, 3 runs (88 to 100 atoms): 37 to 52 s each on 16 vCPUs (Intel Xeon)."]}